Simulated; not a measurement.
{"material": "Ni₂Si on In₂AsP(001)", "family": "semiconductors under one contact", "design": {"semiconductor": "In2AsP", "face": "(001)", "contact": "Ni2Si"}, "name": "Ni₂Si on In₂AsP(001)", "semiconductor": "In2AsP", "semiconductor_face": "(001)", "contact": "Ni2Si", "contact_structure": "Co₂Si type", "contact_space_group": "Pnma", "spin": "none, so any magnetic order is left out", "terminating_element": null, "segregated_element": null, "method": "Periodic cells of alternating semiconductor and contact, each with two interfaces and its own orientation of the contact, which takes the strain. The learned potential PET-MAD chose each cell's endings and arrangement. Our DFT code then relaxed all but the semiconductor's middle in r²SCAN (PAW, 480 eV). A barrier joins r²SCAN's Fermi level to the bulk's HSE06 band edges through the electrostatic potential in that middle, with spin–orbit coupling in the valence edge. It and the interface energy are means of the cell's two interfaces. The interface energy is against the bulk semiconductor and the strained contact, whose strain energy is the learned potential's, at the chemical potentials given, which are in the middle of any range that is left free, and against the pure element for any added atoms. That with no reservoir has each cell at the potentials that favour it least, of those that the two crystals allow with the difference between the two mixed elements held as given. A relaxation has settled once its forces are under 0.12 eV/Å and the next step promises under 0.03 eV, or once they are under 0.35 eV/Å and two steps have gained under 0.03 eV.", "check_against_measurements": {"summary": "The calculated electron barriers were compared with 84 published values, for cleanly laid metals and a few silicides on 16 semiconductors, and their difference between two semiconductors under one contact was 0.42 eV off (root mean square), or 0.38 eV without two partly finished cases. Diamond, SiC, GaN and ZnO were then set aside, as their barriers had been 0.6 to 1.2 eV off in separate checks of changing the contact, and on the other eleven it was 0.30 eV off, against 0.58 eV for predicting none, with barriers that were 0.16 eV too low on average, and nearly 0.4 eV on ZnS, ZnTe and CdTe. The difference between two contacts on one III–V crystal was worse than predicting none, and so was that between two nitrides or other such compounds on Si or Ge. On Ge, counting a later comparison, six of the seven contacts that were calculated under 0.35 eV measure 0.49 to 0.60. The ordered alloys, InAs, GaSb, AlSb, AlP, BP, BAs, BeTe, CdSe, the polar faces of CdS, compound contacts on any of these but Si and Ge, hole barriers, interface energies and the effect of changing the face are unchecked.", "properties": {"electron barrier": {"bar": "missed, with an error in a change of 0.42 eV, against a bar of 0.40 and 1.50 for predicting no change, once two partly finished cases are counted", "least_change_taken_as_resolved": "0.45 eV"}}, "failed": {"a barrier's change between two contacts on one III–V crystal": "an error in a change of 0.22 eV, against a bar of 0.40 and 0.17 for predicting no change", "a barrier's change between two nitrides or other such compounds on Si or Ge": "an error in a change of 0.36 eV, against a bar of 0.40 and 0.26 for predicting no change"}}, "notes": ["arsenic's chemical potential is against its layers as r²SCAN relaxed them, which lie much further apart than in grey arsenic", "every interface is clean and at 0 K; the search lets the outer 3 to 4 Å of each crystal mix, which for a reactive metal can take up most or all of the contact, as that may be only 11 Å thick", "the search is short and can miss the lowest arrangement, and the barriers have no image lowering or band bending", "the k-mesh is shifted to leave out the zone's centre, so states at a band's very edge aren't sampled; a negative barrier means that the Fermi level lies in the band, and its size is rough", "VASP supplied the band edges' small steps from the k-mesh to the true extrema, and the spin–orbit shift", "the two mixed elements' chemical potentials differ as the energies of formation of InAs and InP do, or as nearly as the contact allows", "In₂AsP is an ordered crystal, which stands for the alloy with equal parts"], "caution": "Some of these results are doubtful; see the notes after them.", "electron_barrier_eV": 0.08, "hole_barrier_eV": 0.67, "hse06_band_gap_eV": 0.75, "interface_energy_J_per_m2": 1.29, "interface_energy_with_no_reservoir_J_per_m2": 1.7, "values_are": "means over the cells", "cells_without_a_result": 0, "barrier_standard_error_eV": 0.07, "barrier_standard_error_is": "from the 0.14 eV by which such a contact's cells usually scatter", "chemical_potentials_against_the_elements_eV": {"In": -0.37, "As": -0.39, "P": -0.37, "Ni": -0.4, "Si": -0.79}, "cells": [{"contact_face": "(001)", "contact_strains_percent": [2.9, -3.9], "area_angstrom2": 108.3, "formula": "As31In54Ni110P30Si48", "electron_barrier_eV": 0.11, "hole_barrier_eV": 0.64, "interface_energy_J_per_m2": 1.25, "rough_electron_barriers_at_the_semiconductors_upper_and_lower_faces_from_the_field_in_its_middle_eV": [0.2, 0.03], "k_mesh": [4, 2, 1], "largest_force_eV_per_angstrom": 0.038, "relaxation_settled": true, "thickest_mixed_layer_angstrom": 0.5, "contact_atoms": 158, "contact_atoms_over_3.6_angstrom_from_the_semiconductors": 108, "structure_from_the_learned_potential": {"lattice_angstrom": [[4.247, 4.248, 0.0], [-12.742, 12.744, 0.0], [4.849, -6.014, 43.828]], "species": ["Si", "Si", "Si", "Si", "Si", "Si", "Ni", "Ni", "Ni", "Ni", "Ni", "Ni", "Ni", "Ni", "Ni", "Ni", "Ni", "Ni", "Si", "Si", "Si", "Si", "Si", "Si", "Ni", "Ni", "Ni", "Ni", "Ni", "Ni", "Ni", "Ni", "Ni", "Ni", "Ni", "Ni", "P", "P", "P", "P", "P", "P", "Ni", "Ni", "In", "In", "In", "In", "In", "In", "As", "As", "As", "As", "As", "As", "In", "In", "In", "In", "In", "In", "P", "P", "P", "P", "P", "P", "In", "In", "In", "In", "In", "In", "As", "As", "As", "As", "As", "As", "In", "In", "In", "In", "In", "In", "P", "P", "P", "P", "P", "P", "In", "In", "In", "In", "In", "In", "As", "As", "As", "As", "As", "As", "In", "In", "In", "In", "In", "In", "P", "P", "P", "P", "P", "P", "In", "In", "In", "In", "In", "In", "As", "As", "As", "As", "As", "As", "In", "In", "In", "In", "In", "In", "P", "P", "P", "P", "P", "P", "In", "In", "In", "In", "In", "In", "As", "As", "As", "As", "As", "As", "As", "Ni", "Ni", "Ni", "Ni", "Ni", "Ni", "Ni", "Ni", "Ni", "Ni", "Ni", "Ni", "Si", "Si", "Si", "Si", "Si", "Si", "Ni", "Ni", "Ni", "Ni", "Ni", "Ni", "Ni", "Ni", "Ni", "Ni", "Ni", "Ni", "Si", "Si", "Si", "Si", "Si", "Si", "Ni", "Ni", "Ni", "Ni", "Ni", "Ni", "Ni", "Ni", "Ni", "Ni", "Ni", "Ni", "Si", "Si", "Si", "Si", "Si", "Si", "Ni", "Ni", "Ni", "Ni", "Ni", "Ni", "Ni", "Ni", "Ni", "Ni", "Ni", "Ni", "Si", "Si", "Si", "Si", "Si", "Si", "Ni", "Ni", "Ni", "Ni", "Ni", "Ni", "Ni", "Ni", "Ni", "Ni", "Ni", "Ni", "Si", "Si", "Si", "Si", "Si", "Si", "Ni", "Ni", "Ni", "Ni", "Ni", "Ni", "Ni", "Ni", "Ni", "Ni", "Ni", "Ni", "Si", "Si", "Si", "Si", "Si", "Si", "Ni", "Ni", "Ni", "Ni", "Ni", "Ni", "Ni", "Ni", "Ni", "Ni", "Ni", "Ni"], "cartesian_positions_angstrom": [[-1.055, 5.129, -17.407], [-8.073, 15.054, -17.454], [-7.362, 11.514, -17.368], [-0.23, 1.596, -17.391], [-1.71, 8.661, -17.295], [-6.776, 8.002, -17.294], [-3.637, 4.636, -17.042], [-4.478, 8.315, -16.99], [-10.643, 14.628, -17.094], [-5.044, 11.842, -16.981], [-9.993, 11.088, -17.052], [1.252, 5.412, -16.989], [-11.945, 12.671, -16.275], [-7.123, 13.413, -16.18], [-0.707, 6.962, -16.144], [-6.392, 9.891, -16.107], [-0.227, 3.476, -16.115], [-5.912, 6.324, -16.056], [-3.614, 6.58, -15.882], [-9.564, 12.981, -15.874], [2.123, 3.712, -15.792], [-9.057, 9.503, -15.689], [-4.103, 10.209, -15.627], [-2.678, 3.006, -15.633], [-1.985, 5.117, -15.191], [-8.78, 14.975, -15.153], [-2.593, 8.532, -15.057], [-1.042, 1.431, -15.082], [-8.075, 11.39, -14.997], [-7.504, 7.994, -14.874], [-4.4, 4.49, -14.587], [-5.062, 8.322, -14.53], [0.511, 5.375, -14.539], [-5.682, 11.903, -14.527], [-11.111, 14.233, -14.577], [-10.571, 11.372, -14.51], [-12.435, 12.571, -14.04], [-7.072, 13.604, -13.982], [0.244, 3.091, -13.965], [-1.201, 6.841, -13.892], [-6.559, 9.896, -13.88], [-5.754, 6.248, -13.853], [-3.405, 6.57, -13.652], [2.414, 3.731, -13.605], [-8.84, 12.253, -12.528], [-4.308, 12.469, -12.333], [-0.083, 4.885, -12.088], [-4.24, 8.376, -12.041], [-4.181, 4.559, -12.034], [-8.511, 16.938, -11.539], [-6.518, 12.648, -10.71], [-6.459, 8.486, -10.576], [-2.09, 8.588, -10.499], [-2.084, 4.316, -10.484], [1.932, 4.269, -10.432], [-10.465, 12.694, -10.424], [-6.375, 10.639, -9.01], [-10.604, 10.428, -8.985], [-2.132, 6.463, -8.934], [-2.135, 10.696, -8.932], [2.129, 2.102, -8.889], [2.134, 6.433, -8.911], [-4.247, 10.62, -7.501], [-8.495, 10.62, -7.501], [0.0, 6.372, -7.501], [-4.247, 6.372, -7.501], [-8.495, 14.868, -7.501], [0.0, 2.124, -7.501], [-4.247, 12.744, -6.048], [-8.495, 12.744, -6.048], [0.0, 8.496, -6.048], [-4.247, 8.496, -6.048], [0.0, 0.0, -6.048], [0.0, 4.248, -6.048], [-6.371, 12.744, -4.501], [-10.618, 12.744, -4.501], [-2.124, 8.496, -4.501], [-6.371, 8.496, -4.501], [2.124, 4.248, -4.501], [-2.124, 4.248, -4.501], [-6.371, 10.62, -2.952], [-10.618, 10.62, -2.952], [-2.124, 6.372, -2.952], [-2.124, 10.62, -2.952], [2.124, 2.124, -2.952], [2.124, 6.372, -2.952], [-4.247, 10.62, -1.5], [-8.495, 10.62, -1.5], [0.0, 6.372, -1.5], [-4.247, 6.372, -1.5], [-8.495, 14.868, -1.5], [0.0, 2.124, -1.5], [-4.247, 12.744, -0.047], [-8.495, 12.744, -0.047], [0.0, 8.496, -0.047], [-4.247, 8.496, -0.047], [0.0, 0.0, -0.047], [0.0, 4.248, -0.047], [-6.371, 12.744, 1.5], [-10.618, 12.744, 1.5], [-2.124, 8.496, 1.5], [-6.371, 8.496, 1.5], [2.124, 4.248, 1.5], [-2.124, 4.248, 1.5], [-6.371, 10.62, 3.048], [-10.618, 10.62, 3.048], [-2.124, 6.372, 3.048], [-2.124, 10.62, 3.048], [2.124, 2.124, 3.048], [2.124, 6.372, 3.048], [-4.247, 10.62, 4.501], [-8.495, 10.62, 4.501], [0.0, 6.372, 4.501], [-4.247, 6.372, 4.501], [-8.495, 14.868, 4.501], [0.0, 2.124, 4.501], [-4.247, 12.744, 5.954], [-8.495, 12.744, 5.954], [0.0, 8.496, 5.954], [-4.247, 8.496, 5.954], [0.0, 0.0, 5.954], [0.0, 4.248, 5.954], [-6.371, 12.744, 7.501], [-10.618, 12.744, 7.501], [-2.124, 8.496, 7.501], [-6.371, 8.496, 7.501], [2.124, 4.248, 7.501], [-2.124, 4.248, 7.501], [-6.338, 10.633, 9.109], [-10.577, 10.602, 9.134], [-2.241, 6.35, 8.984], [-2.134, 10.67, 9.045], [2.182, 2.105, 9.044], [2.072, 6.374, 8.973], [-0.07, 6.334, 10.339], [-0.043, 2.026, 10.363], [-4.26, 6.492, 10.52], [-4.193, 10.721, 10.573], [-8.504, 14.71, 10.622], [-8.431, 10.64, 10.656], [-0.789, 8.509, 11.52], [-0.1, 4.178, 11.682], [3.99, 4.184, 11.86], [-3.593, 8.646, 12.064], [-8.348, 8.536, 12.187], [-8.611, 12.632, 12.372], [1.856, 4.375, 13.396], [-1.994, 4.251, 13.61], [-6.484, 14.094, 13.776], [-5.794, 10.419, 13.742], [-11.322, 13.407, 13.828], [-5.391, 6.874, 13.81], [-0.26, 7.588, 13.981], [-4.89, 12.486, 14.573], [-9.738, 11.865, 14.588], [-4.209, 8.821, 14.604], [1.671, 6.311, 14.698], [-3.627, 5.509, 14.721], [2.283, 2.596, 14.801], [-6.712, 8.562, 14.993], [-7.303, 12.145, 15.069], [-1.074, 5.816, 15.24], [-7.953, 15.795, 15.228], [-0.072, 2.064, 15.318], [-1.712, 9.141, 15.319], [-3.324, 10.791, 15.599], [-8.211, 10.165, 15.656], [-8.769, 13.758, 15.759], [3.069, 4.49, 15.824], [-2.761, 7.271, 15.874], [-1.54, 3.71, 15.991], [0.795, 4.243, 16.209], [-5.604, 10.539, 16.11], [-6.229, 14.126, 16.154], [-5.026, 7.007, 16.177], [-10.984, 13.406, 16.268], [0.267, 7.694, 16.272], [-4.138, 12.495, 16.981], [-9.066, 11.826, 17.034], [-3.617, 9.006, 17.06], [-2.644, 5.366, 17.16], [2.194, 6.11, 17.187], [-9.689, 15.372, 17.154], [-6.45, 12.228, 17.363], [0.777, 2.336, 17.47], [-5.896, 8.684, 17.361], [-0.122, 5.848, 17.484], [-11.359, 11.532, 17.463], [-4.946, 5.135, 17.432], [-6.658, 6.657, 18.092], [-7.375, 10.268, 18.082], [-7.994, 13.777, 18.145], [-0.193, 0.381, 18.172], [-0.887, 3.811, 18.254], [-1.709, 7.461, 18.088], [-4.901, 10.617, 18.594], [-9.791, 9.885, 18.622], [-10.455, 13.449, 18.726], [1.567, 4.223, 18.74], [-3.424, 3.504, 18.732], [-4.15, 7.035, 18.605], [-3.296, 9.036, 19.349], [-8.198, 8.317, 19.31], [-8.902, 11.86, 19.363], [-9.576, 15.428, 19.44], [-1.809, 1.95, 19.469], [-2.556, 5.5, 19.431], [-5.901, 8.619, 19.678], [-6.61, 12.163, 19.695], [-7.284, 15.71, 19.752], [0.497, 2.251, 19.778], [-0.257, 5.787, 19.774], [-0.981, 9.325, 19.717], [-2.963, 10.924, 20.576], [-7.921, 10.198, 20.584], [-8.608, 13.744, 20.635], [3.431, 4.553, 20.688], [-1.566, 3.849, 20.682], [-2.274, 7.392, 20.611], [-5.618, 10.509, 20.905], [-6.301, 14.035, 20.935], [-11.258, 13.341, 20.991], [0.744, 4.135, 21.004], [0.033, 7.68, 20.978], [-4.903, 6.968, 20.906], [-4.048, 8.955, 21.628], [-4.735, 12.473, 21.628], [-9.686, 11.763, 21.662], [2.35, 2.574, 21.71], [1.629, 6.108, 21.719], [-3.343, 5.419, 21.688], [-6.519, 8.609, 22.167], [-7.218, 12.128, 22.201], [-7.916, 15.664, 22.23], [-0.134, 2.216, 22.262], [-0.85, 5.753, 22.256], [-1.568, 9.295, 22.2], [-3.149, 10.877, 22.874], [-8.095, 10.152, 22.904], [-8.803, 13.691, 22.94], [3.269, 4.476, 23.001], [-1.706, 3.769, 22.979], [-2.443, 7.322, 22.922], [-5.448, 10.584, 23.227], [-6.148, 14.094, 23.256], [-11.103, 13.393, 23.301], [0.956, 4.185, 23.308], [0.234, 7.727, 23.266], [-4.754, 7.04, 23.212], [-3.435, 8.993, 24.102], [-4.125, 12.523, 24.13], [-9.099, 11.793, 24.141], [-9.798, 15.338, 24.212], [2.281, 6.134, 24.211], [-2.687, 5.436, 24.156], [-5.732, 8.707, 24.439], [-6.419, 12.214, 24.505], [-11.4, 11.496, 24.504], [0.63, 2.298, 24.541], [-0.027, 5.848, 24.528], [-4.992, 5.144, 24.455], [-6.567, 6.71, 25.124], [-7.314, 10.244, 25.225], [-8.022, 13.752, 25.209], [-0.236, 0.306, 25.324], [-0.94, 3.891, 25.262], [-1.628, 7.422, 25.19], [-4.824, 10.636, 25.745], [-9.777, 9.831, 25.75], [-10.526, 13.444, 25.798], [1.53, 4.222, 25.798], [-3.418, 3.543, 25.744], [-4.082, 7.036, 25.66]]}, "structure_relaxed_in_r2scan": {"lattice_angstrom": [[4.247, 4.248, 0.0], [-12.742, 12.744, 0.0], [4.869, -6.002, 43.839]], "species": ["Si", "Si", "Si", "Si", "Si", "Si", "Ni", "Ni", "Ni", "Ni", "Ni", "Ni", "Ni", "Ni", "Ni", "Ni", "Ni", "Ni", "Si", "Si", "Si", "Si", "Si", "Si", "Ni", "Ni", "Ni", "Ni", "Ni", "Ni", "Ni", "Ni", "Ni", "Ni", "Ni", "Ni", "P", "P", "P", "P", "P", "P", "Ni", "Ni", "In", "In", "In", "In", "In", "In", "As", "As", "As", "As", "As", "As", "In", "In", "In", "In", "In", "In", "P", "P", "P", "P", "P", "P", "In", "In", "In", "In", "In", "In", "As", "As", "As", "As", "As", "As", "In", "In", "In", "In", "In", "In", "P", "P", "P", "P", "P", "P", "In", "In", "In", "In", "In", "In", "As", "As", "As", "As", "As", "As", "In", "In", "In", "In", "In", "In", "P", "P", "P", "P", "P", "P", "In", "In", "In", "In", "In", "In", "As", "As", "As", "As", "As", "As", "In", "In", "In", "In", "In", "In", "P", "P", "P", "P", "P", "P", "In", "In", "In", "In", "In", "In", "As", "As", "As", "As", "As", "As", "As", "Ni", "Ni", "Ni", "Ni", "Ni", "Ni", "Ni", "Ni", "Ni", "Ni", "Ni", "Ni", "Si", "Si", "Si", "Si", "Si", "Si", "Ni", "Ni", "Ni", "Ni", "Ni", "Ni", "Ni", "Ni", "Ni", "Ni", "Ni", "Ni", "Si", "Si", "Si", "Si", "Si", "Si", "Ni", "Ni", "Ni", "Ni", "Ni", "Ni", "Ni", "Ni", "Ni", "Ni", "Ni", "Ni", "Si", "Si", "Si", "Si", "Si", "Si", "Ni", "Ni", "Ni", "Ni", "Ni", "Ni", "Ni", "Ni", "Ni", "Ni", "Ni", "Ni", "Si", "Si", "Si", "Si", "Si", "Si", "Ni", "Ni", "Ni", "Ni", "Ni", "Ni", "Ni", "Ni", "Ni", "Ni", "Ni", "Ni", "Si", "Si", "Si", "Si", "Si", "Si", "Ni", "Ni", "Ni", "Ni", "Ni", "Ni", "Ni", "Ni", "Ni", "Ni", "Ni", "Ni", "Si", "Si", "Si", "Si", "Si", "Si", "Ni", "Ni", "Ni", "Ni", "Ni", "Ni", "Ni", "Ni", "Ni", "Ni", "Ni", "Ni"], "cartesian_positions_angstrom": [[-1.058, 5.126, -17.425], [-8.045, 15.059, -17.484], [-7.335, 11.507, -17.396], [-0.244, 1.603, -17.4], [-1.686, 8.65, -17.331], [-6.776, 7.982, -17.328], [-3.629, 4.611, -17.063], [-4.505, 8.302, -17.01], [-10.688, 14.627, -17.072], [-5.039, 11.827, -16.975], [-10.0, 11.067, -17.07], [1.233, 5.405, -16.981], [-11.996, 12.677, -16.291], [-7.176, 13.404, -16.183], [-0.711, 6.946, -16.17], [-6.418, 9.856, -16.15], [-0.274, 3.467, -16.096], [-6.002, 6.289, -16.053], [-3.721, 6.534, -15.881], [-9.606, 12.951, -15.909], [2.044, 3.699, -15.748], [-9.124, 9.473, -15.661], [-4.148, 10.174, -15.588], [-2.695, 2.999, -15.617], [-2.012, 5.135, -15.232], [-8.876, 15.006, -15.264], [-2.605, 8.423, -15.166], [-1.062, 1.393, -15.096], [-8.109, 11.354, -15.071], [-7.542, 7.979, -14.918], [-4.408, 4.485, -14.597], [-5.094, 8.295, -14.548], [0.5, 5.37, -14.517], [-5.712, 11.827, -14.519], [-11.065, 14.107, -14.475], [-10.644, 11.32, -14.576], [-12.479, 12.512, -14.059], [-7.029, 13.542, -13.952], [0.274, 3.011, -13.965], [-1.205, 6.82, -13.903], [-6.654, 9.857, -13.901], [-5.78, 6.227, -13.841], [-3.411, 6.557, -13.641], [2.42, 3.665, -13.547], [-9.242, 12.753, -12.842], [-4.318, 12.539, -12.331], [-0.083, 4.803, -12.09], [-4.263, 8.384, -12.072], [-4.198, 4.56, -12.052], [-8.567, 16.884, -11.52], [-6.531, 12.703, -10.732], [-6.455, 8.505, -10.57], [-2.106, 8.586, -10.514], [-2.107, 4.3, -10.494], [1.897, 4.261, -10.376], [-10.478, 12.683, -10.458], [-6.37, 10.691, -9.033], [-10.578, 10.4, -8.987], [-2.132, 6.46, -8.95], [-2.133, 10.7, -8.943], [2.123, 2.067, -8.895], [2.134, 6.431, -8.904], [-4.247, 10.62, -7.501], [-8.495, 10.62, -7.501], [0.0, 6.372, -7.501], [-4.247, 6.372, -7.501], [-8.495, 14.868, -7.501], [0.0, 2.124, -7.501], [-4.247, 12.744, -6.048], [-8.495, 12.744, -6.048], [0.0, 8.496, -6.048], [-4.247, 8.496, -6.048], [0.0, 0.0, -6.048], [0.0, 4.248, -6.048], [-6.371, 12.744, -4.501], [-10.618, 12.744, -4.501], [-2.124, 8.496, -4.501], [-6.371, 8.496, -4.501], [2.124, 4.248, -4.501], [-2.124, 4.248, -4.501], [-6.371, 10.62, -2.952], [-10.618, 10.62, -2.952], [-2.124, 6.372, -2.952], [-2.124, 10.62, -2.952], [2.124, 2.124, -2.952], [2.124, 6.372, -2.952], [-4.247, 10.62, -1.5], [-8.495, 10.62, -1.5], [0.0, 6.372, -1.5], [-4.247, 6.372, -1.5], [-8.495, 14.868, -1.5], [0.0, 2.124, -1.5], [-4.247, 12.744, -0.047], [-8.495, 12.744, -0.047], [0.0, 8.496, -0.047], [-4.247, 8.496, -0.047], [0.0, 0.0, -0.047], [0.0, 4.248, -0.047], [-6.371, 12.744, 1.5], [-10.618, 12.744, 1.5], [-2.124, 8.496, 1.5], [-6.371, 8.496, 1.5], [2.124, 4.248, 1.5], [-2.124, 4.248, 1.5], [-6.371, 10.62, 3.048], [-10.618, 10.62, 3.048], [-2.124, 6.372, 3.048], [-2.124, 10.62, 3.048], [2.124, 2.124, 3.048], [2.124, 6.372, 3.048], [-4.247, 10.62, 4.501], [-8.495, 10.62, 4.501], [0.0, 6.372, 4.501], [-4.247, 6.372, 4.501], [-8.495, 14.868, 4.501], [0.0, 2.124, 4.501], [-4.247, 12.744, 5.954], [-8.495, 12.744, 5.954], [0.0, 8.496, 5.954], [-4.247, 8.496, 5.954], [0.0, 0.0, 5.954], [0.0, 4.248, 5.954], [-6.371, 12.744, 7.501], [-10.618, 12.744, 7.501], [-2.124, 8.496, 7.501], [-6.371, 8.496, 7.501], [2.124, 4.248, 7.501], [-2.124, 4.248, 7.501], [-6.338, 10.636, 9.114], [-10.584, 10.6, 9.141], [-2.227, 6.353, 9.0], [-2.128, 10.665, 9.06], [2.196, 2.11, 9.045], [2.077, 6.374, 8.971], [-0.051, 6.359, 10.358], [-0.034, 2.05, 10.348], [-4.251, 6.493, 10.535], [-4.196, 10.744, 10.576], [-8.508, 14.719, 10.637], [-8.431, 10.656, 10.665], [-0.828, 8.529, 11.522], [-0.098, 4.192, 11.672], [4.003, 4.217, 11.838], [-3.614, 8.647, 12.052], [-8.304, 8.557, 12.209], [-8.565, 12.657, 12.391], [1.866, 4.332, 13.357], [-1.979, 4.271, 13.604], [-6.469, 14.079, 13.781], [-5.785, 10.399, 13.735], [-11.375, 13.392, 13.856], [-5.383, 6.882, 13.82], [-0.215, 7.556, 13.973], [-4.869, 12.476, 14.597], [-9.733, 11.876, 14.587], [-4.178, 8.82, 14.618], [1.713, 6.291, 14.665], [-3.621, 5.505, 14.72], [2.312, 2.558, 14.782], [-6.692, 8.546, 15.019], [-7.292, 12.125, 15.088], [-1.054, 5.818, 15.286], [-7.92, 15.75, 15.254], [-0.06, 2.064, 15.358], [-1.698, 9.136, 15.343], [-3.33, 10.782, 15.598], [-8.216, 10.153, 15.656], [-8.784, 13.732, 15.77], [3.08, 4.478, 15.774], [-2.761, 7.272, 15.871], [-1.56, 3.704, 15.968], [0.8, 4.23, 16.182], [-5.612, 10.531, 16.128], [-6.232, 14.106, 16.177], [-5.022, 7.016, 16.195], [-11.003, 13.39, 16.3], [0.282, 7.688, 16.279], [-4.125, 12.491, 17.005], [-9.063, 11.811, 17.04], [-3.61, 9.011, 17.078], [-2.647, 5.36, 17.154], [2.211, 6.093, 17.166], [-9.692, 15.385, 17.138], [-6.425, 12.226, 17.39], [0.802, 2.343, 17.484], [-5.873, 8.689, 17.385], [-0.064, 5.842, 17.498], [-11.344, 11.529, 17.486], [-4.932, 5.141, 17.436], [-6.648, 6.663, 18.106], [-7.371, 10.268, 18.09], [-7.998, 13.779, 18.138], [-0.19, 0.385, 18.16], [-0.885, 3.815, 18.216], [-1.69, 7.447, 18.062], [-4.9, 10.617, 18.645], [-9.798, 9.886, 18.688], [-10.459, 13.446, 18.777], [1.563, 4.228, 18.777], [-3.415, 3.5, 18.771], [-4.149, 7.033, 18.658], [-3.264, 9.035, 19.333], [-8.172, 8.321, 19.305], [-8.869, 11.862, 19.346], [-9.544, 15.431, 19.408], [-1.763, 1.948, 19.432], [-2.524, 5.502, 19.402], [-5.901, 8.621, 19.705], [-6.613, 12.161, 19.722], [-7.292, 15.707, 19.774], [0.498, 2.251, 19.784], [-0.254, 5.782, 19.776], [-0.979, 9.318, 19.723], [-2.992, 10.915, 20.576], [-7.933, 10.189, 20.594], [-8.627, 13.734, 20.636], [3.418, 4.541, 20.682], [-1.582, 3.84, 20.658], [-2.293, 7.38, 20.598], [-5.665, 10.495, 20.943], [-6.36, 14.023, 20.973], [-11.308, 13.328, 21.015], [0.698, 4.121, 21.022], [-0.024, 7.663, 20.995], [-4.965, 6.952, 20.932], [-4.063, 8.939, 21.598], [-4.756, 12.466, 21.61], [-9.7, 11.751, 21.633], [2.332, 2.564, 21.668], [1.61, 6.099, 21.666], [-3.363, 5.402, 21.641], [-6.529, 8.588, 22.231], [-7.24, 12.118, 22.247], [-7.931, 15.644, 22.275], [-0.156, 2.216, 22.285], [-0.862, 5.73, 22.281], [-1.589, 9.294, 22.233], [-3.21, 10.863, 22.86], [-8.137, 10.135, 22.898], [-8.872, 13.676, 22.922], [3.229, 4.467, 22.977], [-1.777, 3.754, 22.944], [-2.47, 7.307, 22.898], [-5.471, 10.573, 23.254], [-6.162, 14.082, 23.274], [-11.136, 13.388, 23.311], [0.942, 4.183, 23.31], [0.202, 7.715, 23.269], [-4.748, 7.031, 23.218], [-3.418, 8.992, 24.094], [-4.131, 12.521, 24.135], [-9.086, 11.788, 24.135], [-9.803, 15.346, 24.192], [2.292, 6.132, 24.188], [-2.698, 5.437, 24.137], [-5.672, 8.709, 24.489], [-6.394, 12.214, 24.544], [-11.356, 11.506, 24.526], [0.659, 2.302, 24.561], [0.018, 5.855, 24.561], [-4.964, 5.148, 24.482], [-6.568, 6.722, 25.091], [-7.312, 10.239, 25.2], [-8.021, 13.76, 25.159], [-0.236, 0.302, 25.303], [-0.934, 3.9, 25.199], [-1.625, 7.412, 25.154], [-4.824, 10.641, 25.779], [-9.768, 9.832, 25.77], [-10.524, 13.451, 25.814], [1.531, 4.216, 25.803], [-3.402, 3.546, 25.746], [-4.072, 7.05, 25.672]]}}, {"contact_face": "(010)", "contact_strains_percent": [5.3, -0.9], "area_angstrom2": 108.3, "formula": "As30In60Ni108P30Si52", "electron_barrier_eV": 0.03, "hole_barrier_eV": 0.72, "interface_energy_J_per_m2": 1.28, "k_mesh": [4, 2, 1], "largest_force_eV_per_angstrom": 0.079, "relaxation_settled": true, "thickest_mixed_layer_angstrom": 0.4, "contact_atoms": 160, "contact_atoms_over_3.6_angstrom_from_the_semiconductors": 115, "structure_from_the_learned_potential": {"lattice_angstrom": [[0.0, 8.496, 0.0], [-12.742, 0.0, 0.0], [-6.147, 0.826, 46.359]], "species": ["Ni", "Ni", "Ni", "Si", "Ni", "Ni", "Ni", "Ni", "Ni", "Si", "Si", "Ni", "Si", "Ni", "Si", "Si", "Ni", "Ni", "Ni", "Ni", "Ni", "Si", "Ni", "P", "Ni", "Ni", "Ni", "P", "Ni", "Si", "Ni", "Ni", "Si", "Si", "Ni", "Ni", "P", "P", "P", "In", "In", "In", "In", "In", "In", "As", "As", "As", "As", "As", "As", "In", "In", "In", "In", "In", "In", "P", "P", "P", "P", "P", "P", "In", "In", "In", "In", "In", "In", "As", "As", "As", "As", "As", "As", "In", "In", "In", "In", "In", "In", "P", "P", "P", "P", "P", "P", "In", "In", "In", "In", "In", "In", "As", "As", "As", "As", "As", "As", "In", "In", "In", "In", "In", "In", "P", "P", "P", "P", "P", "P", "In", "In", "In", "In", "In", "In", "As", "As", "As", "As", "As", "As", "In", "In", "In", "In", "In", "In", "P", "P", "P", "P", "P", "P", "In", "In", "In", "In", "In", "In", "As", "As", "As", "As", "As", "As", "In", "In", "In", "In", "In", "In", "P", "Si", "Ni", "Si", "Ni", "Ni", "Si", "Ni", "Ni", "Ni", "Si", "Si", "Ni", "Si", "Ni", "Ni", "Ni", "Ni", "Ni", "Si", "Si", "Ni", "Ni", "Ni", "Si", "Ni", "Si", "Si", "Ni", "Si", "Ni", "Ni", "Ni", "Ni", "Ni", "Ni", "Ni", "Ni", "Ni", "Ni", "Ni", "Ni", "Ni", "Si", "Si", "Si", "Si", "Si", "Si", "Ni", "Ni", "Ni", "Ni", "Ni", "Ni", "Si", "Si", "Si", "Ni", "Ni", "Ni", "Ni", "Ni", "Ni", "Ni", "Ni", "Ni", "Si", "Si", "Si", "Ni", "Ni", "Ni", "Ni", "Ni", "Ni", "Ni", "Ni", "Ni", "Si", "Si", "Si", "Si", "Si", "Si", "Ni", "Ni", "Ni", "Ni", "Ni", "Ni", "Si", "Si", "Si", "Ni", "Ni", "Ni", "Ni", "Ni", "Ni", "Ni", "Ni", "Ni", "Si", "Si", "Si", "Ni", "Ni", "Ni", "Ni", "Ni", "Ni", "Ni", "Ni", "Ni", "Si", "Si", "Si", "Si", "Si", "Si", "Ni", "Ni", "Ni", "Ni", "Ni", "Ni"], "cartesian_positions_angstrom": [[-4.434, 1.236, -16.446], [-1.99, 2.227, -16.358], [-7.335, 1.626, -16.387], [-8.343, 3.754, -16.414], [-11.072, 2.44, -16.401], [-11.338, 7.447, -16.408], [-10.427, 4.971, -16.517], [-8.646, 6.898, -16.343], [-6.668, 5.248, -16.377], [-9.469, 0.674, -16.354], [-0.691, 6.46, -16.321], [-3.058, 4.539, -16.269], [-3.994, 6.638, -16.256], [-2.276, 8.152, -16.305], [-12.722, 0.878, -16.276], [-5.087, 3.518, -16.233], [-0.334, 4.152, -16.188], [-6.125, 7.756, -16.094], [-9.229, 2.478, -14.746], [-6.751, 3.422, -14.668], [-10.925, 0.673, -14.605], [-5.9, 1.152, -14.602], [-5.05, 5.51, -14.58], [-11.118, 3.689, -14.61], [-11.85, 5.76, -14.588], [-0.383, 7.991, -14.516], [-8.964, 5.052, -14.496], [-7.162, 6.376, -14.497], [-2.068, 5.99, -14.477], [-10.035, 7.099, -14.479], [-4.091, 8.192, -14.475], [-8.113, 0.023, -14.478], [-2.19, 0.992, -14.443], [-1.968, 3.666, -14.441], [-3.973, 2.494, -14.302], [-0.17, 2.246, -14.198], [-7.692, 1.94, -13.297], [-3.738, 6.449, -13.102], [-0.503, 6.362, -12.986], [-4.347, 3.986, -12.207], [-12.703, 0.448, -12.151], [-8.524, 4.36, -12.102], [-0.102, 3.887, -12.067], [-4.157, 0.367, -11.986], [-8.476, 8.325, -11.931], [-10.668, 4.169, -10.554], [-10.65, -0.026, -10.514], [-6.396, 4.247, -10.535], [-6.294, 8.462, -10.465], [-2.023, 0.164, -10.47], [-2.243, 4.234, -10.511], [-10.646, 6.305, -8.971], [-10.605, 2.103, -8.933], [-6.342, 6.332, -8.931], [-6.385, 2.133, -8.951], [-2.122, 6.412, -9.02], [-2.13, 2.213, -8.89], [-8.495, 6.372, -7.501], [-8.495, 2.124, -7.501], [-4.247, 6.372, -7.501], [-4.247, 2.124, -7.501], [0.0, 6.372, -7.501], [0.0, 2.124, -7.501], [-8.495, 8.496, -6.048], [-8.495, 4.248, -6.048], [-4.247, 8.496, -6.048], [-4.247, 4.248, -6.048], [0.0, 0.0, -6.048], [0.0, 4.248, -6.048], [-10.618, 8.496, -4.501], [-10.618, 4.248, -4.501], [-6.371, 8.496, -4.501], [-6.371, 4.248, -4.501], [-2.124, 8.496, -4.501], [-2.124, 4.248, -4.501], [-10.618, 6.372, -2.952], [-10.618, 2.124, -2.952], [-6.371, 6.372, -2.952], [-6.371, 2.124, -2.952], [-2.124, 6.372, -2.952], [-2.124, 2.124, -2.952], [-8.495, 6.372, -1.5], [-8.495, 2.124, -1.5], [-4.247, 6.372, -1.5], [-4.247, 2.124, -1.5], [0.0, 6.372, -1.5], [0.0, 2.124, -1.5], [-8.495, 8.496, -0.047], [-8.495, 4.248, -0.047], [-4.247, 8.496, -0.047], [-4.247, 4.248, -0.047], [0.0, 0.0, -0.047], [0.0, 4.248, -0.047], [-10.618, 8.496, 1.5], [-10.618, 4.248, 1.5], [-6.371, 8.496, 1.5], [-6.371, 4.248, 1.5], [-2.124, 8.496, 1.5], [-2.124, 4.248, 1.5], [-10.618, 6.372, 3.048], [-10.618, 2.124, 3.048], [-6.371, 6.372, 3.048], [-6.371, 2.124, 3.048], [-2.124, 6.372, 3.048], [-2.124, 2.124, 3.048], [-8.495, 6.372, 4.501], [-8.495, 2.124, 4.501], [-4.247, 6.372, 4.501], [-4.247, 2.124, 4.501], [0.0, 6.372, 4.501], [0.0, 2.124, 4.501], [-8.495, 8.496, 5.954], [-8.495, 4.248, 5.954], [-4.247, 8.496, 5.954], [-4.247, 4.248, 5.954], [0.0, 0.0, 5.954], [0.0, 4.248, 5.954], [-10.618, 8.496, 7.501], [-10.618, 4.248, 7.501], [-6.371, 8.496, 7.501], [-6.371, 4.248, 7.501], [-2.124, 8.496, 7.501], [-2.124, 4.248, 7.501], [-10.612, 6.37, 9.065], [-10.632, 2.129, 9.045], [-6.396, 6.374, 9.038], [-6.389, 2.122, 9.015], [-2.106, 6.368, 9.052], [-2.121, 2.128, 9.058], [-8.493, 2.158, 10.475], [-4.285, 2.108, 10.46], [-4.258, 6.342, 10.459], [-8.489, 6.383, 10.533], [-12.733, 2.122, 10.537], [-12.735, 6.352, 10.55], [-4.292, 8.468, 11.874], [-8.5, 0.061, 11.93], [-4.348, 4.227, 11.9], [-8.435, 4.238, 11.978], [-12.736, 8.49, 11.985], [-12.712, 4.234, 12.031], [-2.225, 4.017, 13.428], [-2.192, 8.495, 13.452], [-6.376, -0.014, 13.488], [-10.588, 0.022, 13.555], [-10.529, 4.352, 13.568], [-6.354, 4.303, 13.62], [-2.39, 6.243, 14.766], [-10.388, 2.183, 15.041], [-5.935, 2.07, 15.052], [-10.015, 6.48, 15.189], [-2.474, 2.001, 15.192], [-6.625, 6.48, 15.255], [-12.8, 5.789, 16.02], [-8.292, 1.874, 17.15], [-4.218, 1.592, 17.182], [-3.31, 7.989, 17.234], [-8.389, 6.9, 17.264], [-6.473, 0.398, 17.221], [-4.415, 4.524, 17.331], [-10.212, 0.661, 17.284], [-2.309, 5.912, 17.312], [-10.065, 3.416, 17.35], [-8.052, 4.593, 17.29], [-0.522, 7.517, 17.366], [-1.476, 1.04, 17.381], [-12.096, 1.974, 17.421], [-6.296, 3.104, 17.35], [-5.124, 6.642, 17.337], [-0.124, 4.168, 17.482], [-2.49, 3.323, 17.533], [-11.086, 6.081, 17.492], [-10.083, 7.5, 18.956], [-6.772, 7.31, 18.928], [-8.359, 0.497, 19.006], [-12.167, 0.129, 18.983], [-6.381, 5.01, 18.976], [-6.078, 1.647, 19.097], [-4.655, 8.33, 19.114], [-2.834, 1.584, 19.162], [-11.289, 4.326, 19.15], [-9.225, 5.333, 19.082], [-1.78, 4.594, 19.204], [-4.436, 3.235, 19.2], [-2.058, 7.789, 19.211], [-0.119, 6.116, 19.194], [-3.819, 5.848, 19.312], [-8.114, 3.04, 19.181], [-0.66, 2.537, 19.253], [-10.582, 2.062, 19.344], [-5.755, 6.622, 20.881], [-1.532, 0.952, 20.997], [-9.918, 3.792, 20.977], [-12.73, 4.222, 20.999], [-8.442, 7.077, 20.785], [-4.279, 1.394, 21.024], [-3.576, 7.597, 21.004], [-12.118, 1.85, 21.0], [-7.796, 4.806, 20.865], [-4.674, 4.6, 20.98], [-0.216, 7.549, 20.93], [-8.824, 1.73, 20.934], [-2.562, 3.34, 20.98], [-10.943, 6.137, 20.859], [-6.742, 0.462, 20.954], [-1.941, 5.963, 21.014], [-10.533, 0.144, 20.94], [-6.32, 3.03, 20.938], [-2.78, 1.588, 22.808], [-11.197, 4.451, 22.755], [-7.067, 7.192, 22.719], [-3.82, 5.839, 22.748], [-12.343, 0.227, 22.808], [-8.103, 3.016, 22.75], [-0.649, 2.559, 22.787], [-9.042, 5.426, 22.714], [-4.931, 8.175, 22.775], [-4.364, 3.259, 22.791], [-0.01, 6.15, 22.743], [-8.616, 0.398, 22.75], [-1.727, 4.567, 22.775], [-10.327, 7.328, 22.757], [-6.052, 1.694, 22.77], [-6.352, 4.935, 22.74], [-2.085, 7.785, 22.817], [-10.587, 2.114, 22.757], [-5.775, 6.587, 24.572], [-1.454, 0.968, 24.585], [-9.953, 3.784, 24.578], [-12.725, 4.235, 24.578], [-8.531, 7.054, 24.574], [-4.294, 1.362, 24.571], [-3.622, 7.548, 24.573], [-12.056, 1.958, 24.585], [-7.829, 4.777, 24.571], [-4.586, 4.638, 24.576], [-0.313, 7.448, 24.59], [-8.828, 1.779, 24.564], [-2.519, 3.324, 24.584], [-10.988, 6.122, 24.595], [-6.795, 0.446, 24.56], [-2.007, 5.894, 24.588], [-10.528, 0.219, 24.584], [-6.298, 3.061, 24.57], [-2.786, 1.576, 26.356], [-11.225, 4.418, 26.406], [-7.056, 7.208, 26.404], [-3.811, 5.832, 26.408], [-12.341, 0.219, 26.375], [-8.12, 3.026, 26.382], [-0.639, 2.547, 26.399], [-9.078, 5.406, 26.421], [-4.908, 8.19, 26.372], [-4.368, 3.245, 26.349], [-0.016, 6.131, 26.433], [-8.598, 0.43, 26.389], [-1.717, 4.552, 26.4], [-10.296, 7.353, 26.413], [-6.071, 1.69, 26.364], [-6.363, 4.929, 26.402], [-2.082, 7.773, 26.336], [-10.602, 2.114, 26.426], [-5.71, 6.603, 28.199], [-1.565, 0.904, 28.181], [-9.971, 3.794, 28.222], [-12.708, 4.175, 28.229], [-8.482, 7.072, 28.28], [-4.301, 1.419, 28.137], [-3.541, 7.603, 28.153], [-12.146, 1.839, 28.223], [-7.836, 4.792, 28.26], [-4.682, 4.57, 28.143], [-0.201, 7.536, 28.248], [-8.838, 1.775, 28.202], [-2.557, 3.316, 28.189], [-10.939, 6.129, 28.269], [-6.745, 0.456, 28.179], [-1.926, 5.954, 28.158], [-10.556, 0.184, 28.232], [-6.354, 3.02, 28.207]]}, "structure_relaxed_in_r2scan": {"lattice_angstrom": [[0.0, 8.496, 0.0], [-12.742, 0.0, 0.0], [-6.134, 0.825, 46.358]], "species": ["Ni", "Ni", "Ni", "Si", "Ni", "Ni", "Ni", "Ni", "Ni", "Si", "Si", "Ni", "Si", "Ni", "Si", "Si", "Ni", "Ni", "Ni", "Ni", "Ni", "Si", "Ni", "P", "Ni", "Ni", "Ni", "P", "Ni", "Si", "Ni", "Ni", "Si", "Si", "Ni", "Ni", "P", "P", "P", "In", "In", "In", "In", "In", "In", "As", "As", "As", "As", "As", "As", "In", "In", "In", "In", "In", "In", "P", "P", "P", "P", "P", "P", "In", "In", "In", "In", "In", "In", "As", "As", "As", "As", "As", "As", "In", "In", "In", "In", "In", "In", "P", "P", "P", "P", "P", "P", "In", "In", "In", "In", "In", "In", "As", "As", "As", "As", "As", "As", "In", "In", "In", "In", "In", "In", "P", "P", "P", "P", "P", "P", "In", "In", "In", "In", "In", "In", "As", "As", "As", "As", "As", "As", "In", "In", "In", "In", "In", "In", "P", "P", "P", "P", "P", "P", "In", "In", "In", "In", "In", "In", "As", "As", "As", "As", "As", "As", "In", "In", "In", "In", "In", "In", "P", "Si", "Ni", "Si", "Ni", "Ni", "Si", "Ni", "Ni", "Ni", "Si", "Si", "Ni", "Si", "Ni", "Ni", "Ni", "Ni", "Ni", "Si", "Si", "Ni", "Ni", "Ni", "Si", "Ni", "Si", "Si", "Ni", "Si", "Ni", "Ni", "Ni", "Ni", "Ni", "Ni", "Ni", "Ni", "Ni", "Ni", "Ni", "Ni", "Ni", "Si", "Si", "Si", "Si", "Si", "Si", "Ni", "Ni", "Ni", "Ni", "Ni", "Ni", "Si", "Si", "Si", "Ni", "Ni", "Ni", "Ni", "Ni", "Ni", "Ni", "Ni", "Ni", "Si", "Si", "Si", "Ni", "Ni", "Ni", "Ni", "Ni", "Ni", "Ni", "Ni", "Ni", "Si", "Si", "Si", "Si", "Si", "Si", "Ni", "Ni", "Ni", "Ni", "Ni", "Ni", "Si", "Si", "Si", "Ni", "Ni", "Ni", "Ni", "Ni", "Ni", "Ni", "Ni", "Ni", "Si", "Si", "Si", "Ni", "Ni", "Ni", "Ni", "Ni", "Ni", "Ni", "Ni", "Ni", "Si", "Si", "Si", "Si", "Si", "Si", "Ni", "Ni", "Ni", "Ni", "Ni", "Ni"], "cartesian_positions_angstrom": [[-4.495, 1.289, -16.486], [-2.013, 2.221, -16.365], [-7.338, 1.62, -16.404], [-8.319, 3.752, -16.431], [-11.112, 2.438, -16.376], [-11.27, 7.454, -16.426], [-10.383, 4.912, -16.564], [-8.667, 6.926, -16.358], [-6.7, 5.263, -16.387], [-9.477, 0.716, -16.366], [-0.654, 6.524, -16.334], [-3.052, 4.561, -16.249], [-3.996, 6.644, -16.199], [-2.292, 8.175, -16.3], [-12.714, 0.854, -16.268], [-5.087, 3.574, -16.237], [-0.379, 4.195, -16.181], [-6.122, 7.746, -16.079], [-9.228, 2.526, -14.75], [-6.772, 3.409, -14.672], [-10.889, 0.66, -14.591], [-5.924, 1.167, -14.615], [-5.111, 5.445, -14.599], [-11.15, 3.682, -14.58], [-11.775, 5.769, -14.692], [-0.382, 8.015, -14.507], [-8.938, 5.066, -14.517], [-7.176, 6.403, -14.493], [-1.891, 5.91, -14.49], [-10.006, 7.095, -14.447], [-4.082, 8.306, -14.515], [-8.146, 0.076, -14.489], [-2.179, 1.02, -14.436], [-1.96, 3.63, -14.428], [-3.981, 2.544, -14.365], [-0.155, 2.22, -14.182], [-7.674, 1.937, -13.288], [-3.68, 6.452, -13.291], [-0.322, 6.312, -13.014], [-4.348, 4.019, -12.272], [-12.68, 0.403, -12.15], [-8.53, 4.358, -12.128], [-0.157, 3.856, -12.03], [-4.153, 0.292, -12.023], [-8.518, 8.299, -11.959], [-10.674, 4.167, -10.558], [-10.654, -0.011, -10.48], [-6.39, 4.243, -10.558], [-6.311, 8.449, -10.504], [-2.029, 0.132, -10.481], [-2.29, 4.23, -10.497], [-10.643, 6.298, -8.972], [-10.598, 2.117, -8.93], [-6.342, 6.323, -8.943], [-6.387, 2.125, -8.976], [-2.122, 6.401, -9.013], [-2.138, 2.19, -8.9], [-8.495, 6.372, -7.501], [-8.495, 2.124, -7.501], [-4.247, 6.372, -7.501], [-4.247, 2.124, -7.501], [0.0, 6.372, -7.501], [0.0, 2.124, -7.501], [-8.495, 8.496, -6.048], [-8.495, 4.248, -6.048], [-4.247, 8.496, -6.048], [-4.247, 4.248, -6.048], [0.0, 0.0, -6.048], [0.0, 4.248, -6.048], [-10.618, 8.496, -4.501], [-10.618, 4.248, -4.501], [-6.371, 8.496, -4.501], [-6.371, 4.248, -4.501], [-2.124, 8.496, -4.501], [-2.124, 4.248, -4.501], [-10.618, 6.372, -2.952], [-10.618, 2.124, -2.952], [-6.371, 6.372, -2.952], [-6.371, 2.124, -2.952], [-2.124, 6.372, -2.952], [-2.124, 2.124, -2.952], [-8.495, 6.372, -1.5], [-8.495, 2.124, -1.5], [-4.247, 6.372, -1.5], [-4.247, 2.124, -1.5], [0.0, 6.372, -1.5], [0.0, 2.124, -1.5], [-8.495, 8.496, -0.047], [-8.495, 4.248, -0.047], [-4.247, 8.496, -0.047], [-4.247, 4.248, -0.047], [0.0, 0.0, -0.047], [0.0, 4.248, -0.047], [-10.618, 8.496, 1.5], [-10.618, 4.248, 1.5], [-6.371, 8.496, 1.5], [-6.371, 4.248, 1.5], [-2.124, 8.496, 1.5], [-2.124, 4.248, 1.5], [-10.618, 6.372, 3.048], [-10.618, 2.124, 3.048], [-6.371, 6.372, 3.048], [-6.371, 2.124, 3.048], [-2.124, 6.372, 3.048], [-2.124, 2.124, 3.048], [-8.495, 6.372, 4.501], [-8.495, 2.124, 4.501], [-4.247, 6.372, 4.501], [-4.247, 2.124, 4.501], [0.0, 6.372, 4.501], [0.0, 2.124, 4.501], [-8.495, 8.496, 5.954], [-8.495, 4.248, 5.954], [-4.247, 8.496, 5.954], [-4.247, 4.248, 5.954], [0.0, 0.0, 5.954], [0.0, 4.248, 5.954], [-10.618, 8.496, 7.501], [-10.618, 4.248, 7.501], [-6.371, 8.496, 7.501], [-6.371, 4.248, 7.501], [-2.124, 8.496, 7.501], [-2.124, 4.248, 7.501], [-10.608, 6.367, 9.069], [-10.628, 2.128, 9.05], [-6.393, 6.371, 9.046], [-6.384, 2.122, 9.025], [-2.109, 6.366, 9.053], [-2.119, 2.13, 9.063], [-8.493, 2.161, 10.478], [-4.279, 2.11, 10.465], [-4.253, 6.333, 10.464], [-8.489, 6.371, 10.534], [-12.73, 2.128, 10.534], [-12.737, 6.348, 10.538], [-4.282, 8.462, 11.877], [-8.494, 0.055, 11.923], [-4.349, 4.221, 11.927], [-8.435, 4.23, 12.006], [-12.742, 8.483, 11.971], [-12.711, 4.238, 12.034], [-2.212, 4.032, 13.45], [-2.181, 8.526, 13.454], [-6.367, -0.013, 13.469], [-10.594, 0.02, 13.525], [-10.546, 4.355, 13.59], [-6.352, 4.295, 13.649], [-2.407, 6.273, 14.772], [-10.404, 2.163, 15.044], [-5.919, 2.038, 15.074], [-9.998, 6.513, 15.184], [-2.461, 2.022, 15.224], [-6.623, 6.512, 15.267], [-12.815, 5.8, 16.043], [-8.312, 1.887, 17.162], [-4.243, 1.555, 17.199], [-3.319, 7.979, 17.23], [-8.39, 6.829, 17.248], [-6.536, 0.387, 17.249], [-4.452, 4.524, 17.36], [-10.215, 0.663, 17.3], [-2.294, 5.912, 17.318], [-10.087, 3.406, 17.347], [-8.084, 4.551, 17.281], [-0.539, 7.562, 17.347], [-1.482, 1.064, 17.386], [-12.12, 1.941, 17.42], [-6.301, 3.1, 17.366], [-5.137, 6.654, 17.363], [-0.116, 4.154, 17.483], [-2.536, 3.347, 17.57], [-11.071, 6.074, 17.478], [-10.09, 7.483, 18.958], [-6.822, 7.326, 18.948], [-8.413, 0.52, 19.05], [-12.17, 0.123, 19.014], [-6.434, 5.031, 18.956], [-6.073, 1.634, 19.091], [-4.664, 8.303, 19.126], [-2.834, 1.616, 19.162], [-11.263, 4.371, 19.134], [-9.189, 5.344, 19.101], [-1.723, 4.604, 19.202], [-4.468, 3.22, 19.224], [-2.088, 7.806, 19.201], [-0.1, 6.143, 19.172], [-3.789, 5.789, 19.337], [-8.113, 3.037, 19.194], [-0.652, 2.54, 19.267], [-10.617, 2.109, 19.348], [-5.783, 6.618, 20.868], [-1.57, 0.965, 20.995], [-9.919, 3.818, 20.979], [-12.664, 4.204, 20.993], [-8.42, 7.052, 20.821], [-4.224, 1.343, 21.045], [-3.6, 7.524, 21.0], [-12.138, 1.778, 20.986], [-7.797, 4.774, 20.874], [-4.743, 4.59, 20.982], [-0.256, 7.549, 20.925], [-8.833, 1.762, 20.957], [-2.602, 3.415, 20.987], [-10.951, 6.182, 20.862], [-6.748, 0.474, 20.958], [-1.906, 5.966, 21.012], [-10.473, 0.168, 20.935], [-6.331, 2.988, 20.954], [-2.73, 1.683, 22.804], [-11.165, 4.518, 22.757], [-7.046, 7.234, 22.718], [-3.769, 5.763, 22.738], [-12.301, 0.19, 22.792], [-8.083, 2.987, 22.775], [-0.594, 2.563, 22.77], [-9.004, 5.415, 22.73], [-4.909, 8.137, 22.777], [-4.383, 3.249, 22.792], [-0.005, 6.171, 22.745], [-8.598, 0.422, 22.768], [-1.655, 4.576, 22.772], [-10.251, 7.336, 22.746], [-6.009, 1.663, 22.774], [-6.381, 4.957, 22.742], [-2.154, 7.838, 22.833], [-10.622, 2.162, 22.749], [-5.833, 6.587, 24.585], [-1.456, 1.0, 24.576], [-9.973, 3.8, 24.584], [-12.663, 4.21, 24.578], [-8.482, 7.031, 24.584], [-4.218, 1.311, 24.566], [-3.675, 7.44, 24.569], [-12.066, 1.904, 24.586], [-7.841, 4.724, 24.581], [-4.642, 4.641, 24.571], [-0.345, 7.469, 24.585], [-8.873, 1.786, 24.575], [-2.534, 3.385, 24.571], [-11.0, 6.179, 24.593], [-6.8, 0.487, 24.577], [-1.973, 5.897, 24.585], [-10.512, 0.214, 24.583], [-6.282, 3.038, 24.569], [-2.743, 1.672, 26.346], [-11.194, 4.488, 26.413], [-7.034, 7.258, 26.426], [-3.775, 5.772, 26.417], [-12.319, 0.191, 26.381], [-8.1, 2.988, 26.376], [-0.596, 2.552, 26.395], [-9.048, 5.407, 26.426], [-4.88, 8.174, 26.367], [-4.379, 3.253, 26.338], [-0.012, 6.159, 26.435], [-8.604, 0.438, 26.395], [-1.654, 4.555, 26.392], [-10.254, 7.356, 26.422], [-6.021, 1.687, 26.373], [-6.401, 4.946, 26.415], [-2.146, 7.826, 26.291], [-10.648, 2.16, 26.438], [-5.712, 6.608, 28.201], [-1.621, 0.929, 28.157], [-9.969, 3.818, 28.22], [-12.653, 4.136, 28.228], [-8.435, 7.046, 28.301], [-4.259, 1.404, 28.106], [-3.536, 7.552, 28.139], [-12.183, 1.762, 28.219], [-7.856, 4.758, 28.272], [-4.752, 4.553, 28.15], [-0.232, 7.564, 28.261], [-8.864, 1.781, 28.201], [-2.602, 3.404, 28.173], [-10.947, 6.162, 28.271], [-6.749, 0.485, 28.183], [-1.888, 5.963, 28.134], [-10.528, 0.174, 28.244], [-6.368, 2.993, 28.222]]}}, {"contact_face": "(001)", "contact_strains_percent": [4.3, -5.2], "area_angstrom2": 108.3, "formula": "As30In55Ni84P30Si35", "electron_barrier_eV": 0.07, "hole_barrier_eV": 0.68, "interface_energy_J_per_m2": 1.21, "k_mesh": [4, 2, 1], "largest_force_eV_per_angstrom": 0.062, "relaxation_settled": true, "thickest_mixed_layer_angstrom": 1.2, "contact_atoms": 119, "contact_atoms_over_3.6_angstrom_from_the_semiconductors": 67, "structure_from_the_learned_potential": {"lattice_angstrom": [[0.0, 8.496, 0.0], [-12.742, 0.0, 0.0], [4.61, -2.872, 39.996]], "species": ["Si", "Si", "Si", "Si", "Si", "Si", "Ni", "Ni", "Ni", "Ni", "Ni", "Ni", "Ni", "Ni", "Ni", "Ni", "Ni", "Ni", "Si", "Si", "Si", "Si", "P", "Si", "Ni", "Ni", "Ni", "Ni", "Ni", "Ni", "Ni", "Ni", "Ni", "Ni", "Ni", "Ni", "P", "P", "P", "P", "P", "In", "In", "In", "In", "In", "In", "As", "As", "As", "As", "As", "As", "In", "In", "In", "In", "In", "In", "P", "P", "P", "P", "P", "P", "In", "In", "In", "In", "In", "In", "As", "As", "As", "As", "As", "As", "In", "In", "In", "In", "In", "In", "P", "P", "P", "P", "P", "P", "In", "In", "In", "In", "In", "In", "As", "As", "As", "As", "As", "As", "In", "In", "In", "In", "In", "In", "P", "P", "P", "P", "P", "P", "In", "In", "In", "In", "In", "In", "As", "As", "As", "As", "As", "As", "In", "In", "In", "In", "In", "In", "P", "P", "P", "P", "P", "P", "In", "In", "In", "In", "In", "In", "In", "As", "As", "As", "As", "As", "As", "Ni", "Ni", "Ni", "Ni", "Ni", "Ni", "Ni", "Ni", "Ni", "Ni", "Ni", "Ni", "Si", "Si", "Si", "Si", "Si", "Si", "Ni", "Ni", "Ni", "Ni", "Ni", "Ni", "Ni", "Ni", "Ni", "Ni", "Ni", "Ni", "Si", "Si", "Si", "Si", "Si", "Si", "Ni", "Ni", "Ni", "Ni", "Ni", "Ni", "Ni", "Ni", "Ni", "Ni", "Ni", "Ni", "Si", "Si", "Si", "Si", "Si", "Si", "Ni", "Ni", "Ni", "Ni", "Ni", "Ni", "Ni", "Ni", "Ni", "Ni", "Ni", "Ni", "Si", "Si", "Si", "Si", "Si", "Si", "Ni", "Ni", "Ni", "Ni", "Ni", "Ni", "Ni", "Ni", "Ni", "Ni", "Ni", "Ni"], "cartesian_positions_angstrom": [[-1.536, 6.281, -17.241], [-10.293, 3.638, -17.22], [-3.906, 3.499, -17.194], [-12.163, 0.757, -17.194], [-7.973, 6.412, -17.163], [-5.856, 0.77, -17.152], [-1.407, 1.851, -16.823], [-9.828, 7.706, -16.778], [-7.812, 1.893, -16.732], [-3.586, 7.447, -16.718], [-5.749, 4.897, -16.695], [-12.237, 4.934, -16.718], [-2.995, 5.132, -16.016], [-9.514, 5.281, -15.978], [-11.884, 2.638, -15.961], [-0.695, 7.891, -15.926], [-5.508, 2.586, -15.85], [-7.152, 8.081, -15.806], [-7.461, 3.774, -15.492], [-1.082, 3.696, -15.535], [-11.477, 6.703, -15.425], [-2.668, 0.557, -15.43], [-5.283, 6.698, -15.319], [-8.989, 0.716, -15.161], [-11.189, 0.496, -15.042], [-3.146, 2.732, -15.009], [-9.582, 2.878, -15.024], [-7.279, 5.864, -14.878], [-4.833, 0.409, -14.883], [-0.823, 5.767, -14.538], [-4.851, 4.647, -14.35], [-0.744, 1.449, -14.396], [-9.468, 7.18, -14.342], [-11.254, 4.64, -14.343], [-3.357, 6.905, -14.173], [-7.312, 1.908, -14.13], [-2.693, 4.71, -13.879], [-1.343, 7.811, -13.804], [-11.543, 2.411, -13.792], [-9.08, 5.126, -13.761], [-5.16, 2.308, -13.652], [-8.45, 0.12, -12.351], [-4.256, 8.455, -12.234], [-12.63, 4.563, -12.178], [-8.395, 3.302, -12.078], [-0.008, 0.508, -11.927], [-4.353, 4.187, -11.787], [-10.542, -0.004, -10.601], [-6.391, 8.413, -10.618], [-2.027, 4.325, -10.509], [-10.544, 4.145, -10.528], [-2.208, 0.183, -10.476], [-6.514, 4.213, -10.394], [-10.599, 6.319, -9.002], [-10.629, 2.084, -8.936], [-6.384, 6.4, -8.927], [-6.362, 2.02, -8.955], [-2.117, 6.483, -8.966], [-2.124, 2.235, -8.892], [-8.495, 6.372, -7.501], [-8.495, 2.124, -7.501], [-4.247, 6.372, -7.501], [-4.247, 2.124, -7.501], [0.0, 6.372, -7.501], [0.0, 2.124, -7.501], [-8.495, 8.496, -6.048], [-8.495, 4.248, -6.048], [-4.247, 8.496, -6.048], [-4.247, 4.248, -6.048], [0.0, 0.0, -6.048], [0.0, 4.248, -6.048], [-10.618, 8.496, -4.501], [-10.618, 4.248, -4.501], [-6.371, 8.496, -4.501], [-6.371, 4.248, -4.501], [-2.124, 8.496, -4.501], [-2.124, 4.248, -4.501], [-10.618, 6.372, -2.952], [-10.618, 2.124, -2.952], [-6.371, 6.372, -2.952], [-6.371, 2.124, -2.952], [-2.124, 6.372, -2.952], [-2.124, 2.124, -2.952], [-8.495, 6.372, -1.5], [-8.495, 2.124, -1.5], [-4.247, 6.372, -1.5], [-4.247, 2.124, -1.5], [0.0, 6.372, -1.5], [0.0, 2.124, -1.5], [-8.495, 8.496, -0.047], [-8.495, 4.248, -0.047], [-4.247, 8.496, -0.047], [-4.247, 4.248, -0.047], [0.0, 0.0, -0.047], [0.0, 4.248, -0.047], [-10.618, 8.496, 1.5], [-10.618, 4.248, 1.5], [-6.371, 8.496, 1.5], [-6.371, 4.248, 1.5], [-2.124, 8.496, 1.5], [-2.124, 4.248, 1.5], [-10.618, 6.372, 3.048], [-10.618, 2.124, 3.048], [-6.371, 6.372, 3.048], [-6.371, 2.124, 3.048], [-2.124, 6.372, 3.048], [-2.124, 2.124, 3.048], [-8.495, 6.372, 4.501], [-8.495, 2.124, 4.501], [-4.247, 6.372, 4.501], [-4.247, 2.124, 4.501], [0.0, 6.372, 4.501], [0.0, 2.124, 4.501], [-8.495, 8.496, 5.954], [-8.495, 4.248, 5.954], [-4.247, 8.496, 5.954], [-4.247, 4.248, 5.954], [0.0, 0.0, 5.954], [0.0, 4.248, 5.954], [-10.618, 8.496, 7.501], [-10.618, 4.248, 7.501], [-6.371, 8.496, 7.501], [-6.371, 4.248, 7.501], [-2.124, 8.496, 7.501], [-2.124, 4.248, 7.501], [-10.571, 6.38, 9.05], [-10.622, 2.126, 9.055], [-6.35, 6.334, 9.011], [-6.37, 2.168, 9.118], [-2.166, 6.398, 8.988], [-2.157, 2.092, 9.071], [-4.238, 6.233, 10.427], [-0.02, 6.386, 10.393], [-8.436, 6.384, 10.485], [-4.228, 2.174, 10.609], [-12.703, 1.948, 10.609], [-8.633, 2.256, 10.757], [-0.749, 4.245, 11.624], [-4.787, 8.398, 11.683], [-7.657, 8.459, 11.839], [-3.61, 4.257, 12.11], [-0.186, 8.114, 12.247], [-8.594, 4.603, 12.338], [-10.671, 1.932, 12.622], [-9.84, 7.758, 13.662], [-5.78, 5.374, 13.722], [-7.037, 2.199, 13.75], [-11.913, 4.793, 13.797], [-3.296, 7.696, 13.812], [-1.64, 2.245, 13.93], [-5.049, 3.203, 14.401], [-9.792, 5.521, 14.479], [-1.153, 8.495, 14.524], [-3.484, 5.44, 14.569], [-7.722, 0.035, 14.535], [-12.006, 2.635, 14.698], [-7.643, 4.25, 14.854], [-11.957, 6.866, 15.085], [-9.885, 1.263, 15.091], [-3.478, 1.277, 15.233], [-5.437, 7.269, 15.21], [-1.162, 4.186, 15.33], [-5.706, 0.977, 15.5], [-1.383, 6.362, 15.497], [-9.694, 3.434, 15.631], [-7.572, 6.407, 15.639], [-11.914, 0.542, 15.754], [-3.291, 3.481, 15.801], [-9.611, 7.543, 16.054], [-7.673, 2.108, 16.082], [-5.473, 4.928, 16.128], [-11.573, 4.652, 16.17], [-3.151, 7.584, 16.177], [-1.098, 1.87, 16.23], [-5.042, 2.566, 16.97], [-9.101, 5.243, 16.933], [-7.12, 8.248, 16.946], [-0.748, 7.997, 17.016], [-2.786, 5.308, 17.041], [-11.221, 2.332, 17.041], [-11.092, 6.447, 17.367], [-9.11, 0.87, 17.331], [-6.98, 3.828, 17.346], [-4.706, 6.564, 17.412], [-2.616, 0.825, 17.468], [-0.381, 3.584, 17.465], [-6.898, 5.99, 18.015], [-0.495, 5.779, 18.036], [-9.026, 3.038, 18.064], [-4.817, 0.273, 17.945], [-2.646, 3.037, 18.046], [-11.199, 0.104, 18.056], [-4.759, 4.527, 18.635], [-11.132, 4.369, 18.656], [-6.91, 1.711, 18.566], [-2.675, 7.277, 18.724], [-0.556, 1.54, 18.725], [-9.055, 7.27, 18.551], [-9.01, 5.126, 19.271], [-2.566, 5.093, 19.304], [-11.124, 2.182, 19.318], [-6.956, 8.048, 19.243], [-4.784, 2.341, 19.25], [-0.468, 7.846, 19.282], [-7.041, 3.918, 19.65], [-0.683, 3.812, 19.71], [-9.138, 0.99, 19.642], [-5.022, 6.786, 19.652], [-2.901, 1.05, 19.7], [-11.282, 6.591, 19.679], [-7.457, 6.227, 20.512], [-0.993, 6.128, 20.589], [-9.567, 3.313, 20.5], [-5.359, 0.573, 20.513], [-3.205, 3.355, 20.552], [-11.663, 0.381, 20.571], [-5.488, 4.997, 20.93], [-11.835, 4.844, 20.98], [-7.606, 2.124, 20.916], [-3.452, 7.776, 20.97], [-1.33, 2.087, 20.994], [-9.686, 7.654, 20.872], [-9.72, 5.498, 21.633], [-3.317, 5.595, 21.566], [-11.878, 2.653, 21.549], [-7.608, 8.456, 21.558], [-5.475, 2.812, 21.567], [-1.265, 8.4, 21.568], [-7.526, 4.208, 22.118], [-1.221, 4.182, 22.189], [-9.778, 1.229, 22.095], [-5.46, 7.08, 22.202], [-3.416, 1.313, 22.201], [-11.828, 6.913, 22.302]]}, "structure_relaxed_in_r2scan": {"lattice_angstrom": [[0.0, 8.496, 0.0], [-12.742, 0.0, 0.0], [4.57, -2.873, 39.986]], "species": ["Si", "Si", "Si", "Si", "Si", "Si", "Ni", "Ni", "Ni", "Ni", "Ni", "Ni", "Ni", "Ni", "Ni", "Ni", "Ni", "Ni", "Si", "Si", "Si", "Si", "P", "Si", "Ni", "Ni", "Ni", "Ni", "Ni", "Ni", "Ni", "Ni", "Ni", "Ni", "Ni", "Ni", "P", "P", "P", "P", "P", "In", "In", "In", "In", "In", "In", "As", "As", "As", "As", "As", "As", "In", "In", "In", "In", "In", "In", "P", "P", "P", "P", "P", "P", "In", "In", "In", "In", "In", "In", "As", "As", "As", "As", "As", "As", "In", "In", "In", "In", "In", "In", "P", "P", "P", "P", "P", "P", "In", "In", "In", "In", "In", "In", "As", "As", "As", "As", "As", "As", "In", "In", "In", "In", "In", "In", "P", "P", "P", "P", "P", "P", "In", "In", "In", "In", "In", "In", "As", "As", "As", "As", "As", "As", "In", "In", "In", "In", "In", "In", "P", "P", "P", "P", "P", "P", "In", "In", "In", "In", "In", "In", "In", "As", "As", "As", "As", "As", "As", "Ni", "Ni", "Ni", "Ni", "Ni", "Ni", "Ni", "Ni", "Ni", "Ni", "Ni", "Ni", "Si", "Si", "Si", "Si", "Si", "Si", "Ni", "Ni", "Ni", "Ni", "Ni", "Ni", "Ni", "Ni", "Ni", "Ni", "Ni", "Ni", "Si", "Si", "Si", "Si", "Si", "Si", "Ni", "Ni", "Ni", "Ni", "Ni", "Ni", "Ni", "Ni", "Ni", "Ni", "Ni", "Ni", "Si", "Si", "Si", "Si", "Si", "Si", "Ni", "Ni", "Ni", "Ni", "Ni", "Ni", "Ni", "Ni", "Ni", "Ni", "Ni", "Ni", "Si", "Si", "Si", "Si", "Si", "Si", "Ni", "Ni", "Ni", "Ni", "Ni", "Ni", "Ni", "Ni", "Ni", "Ni", "Ni", "Ni"], "cartesian_positions_angstrom": [[-1.522, 6.289, -17.222], [-10.255, 3.642, -17.221], [-3.898, 3.514, -17.196], [-12.151, 0.749, -17.21], [-7.984, 6.451, -17.173], [-5.88, 0.805, -17.182], [-1.387, 1.839, -16.788], [-9.838, 7.708, -16.794], [-7.8, 1.936, -16.739], [-3.532, 7.454, -16.703], [-5.717, 4.899, -16.698], [-12.199, 4.926, -16.718], [-2.986, 5.134, -16.001], [-9.512, 5.301, -15.974], [-11.846, 2.625, -15.983], [-0.722, 7.919, -15.927], [-5.495, 2.583, -15.857], [-7.184, 8.108, -15.826], [-7.419, 3.786, -15.49], [-1.047, 3.69, -15.511], [-11.466, 6.703, -15.414], [-2.669, 0.561, -15.362], [-5.259, 6.682, -15.34], [-9.027, 0.758, -15.224], [-11.213, 0.474, -15.046], [-3.147, 2.741, -15.045], [-9.553, 2.929, -14.987], [-7.271, 5.883, -14.914], [-4.857, 0.388, -14.95], [-0.799, 5.781, -14.605], [-4.865, 4.636, -14.352], [-0.758, 1.478, -14.358], [-9.422, 7.215, -14.374], [-11.267, 4.638, -14.324], [-3.366, 6.907, -14.177], [-7.31, 1.89, -14.155], [-2.685, 4.694, -13.868], [-1.341, 7.787, -13.778], [-11.55, 2.396, -13.812], [-9.11, 5.152, -13.765], [-5.147, 2.275, -13.648], [-8.47, 0.081, -12.376], [-4.248, 8.467, -12.26], [-12.676, 4.536, -12.197], [-8.386, 3.296, -12.14], [-0.021, 0.512, -11.908], [-4.368, 4.164, -11.792], [-10.548, 0.009, -10.592], [-6.392, 8.402, -10.637], [-2.051, 4.298, -10.511], [-10.545, 4.152, -10.558], [-2.228, 0.167, -10.47], [-6.543, 4.208, -10.406], [-10.596, 6.318, -9.019], [-10.633, 2.101, -8.948], [-6.385, 6.396, -8.945], [-6.357, 2.016, -8.976], [-2.123, 6.466, -8.969], [-2.123, 2.218, -8.891], [-8.495, 6.372, -7.501], [-8.495, 2.124, -7.501], [-4.247, 6.372, -7.501], [-4.247, 2.124, -7.501], [0.0, 6.372, -7.501], [0.0, 2.124, -7.501], [-8.495, 8.496, -6.048], [-8.495, 4.248, -6.048], [-4.247, 8.496, -6.048], [-4.247, 4.248, -6.048], [0.0, 0.0, -6.048], [0.0, 4.248, -6.048], [-10.618, 8.496, -4.501], [-10.618, 4.248, -4.501], [-6.371, 8.496, -4.501], [-6.371, 4.248, -4.501], [-2.124, 8.496, -4.501], [-2.124, 4.248, -4.501], [-10.618, 6.372, -2.952], [-10.618, 2.124, -2.952], [-6.371, 6.372, -2.952], [-6.371, 2.124, -2.952], [-2.124, 6.372, -2.952], [-2.124, 2.124, -2.952], [-8.495, 6.372, -1.5], [-8.495, 2.124, -1.5], [-4.247, 6.372, -1.5], [-4.247, 2.124, -1.5], [0.0, 6.372, -1.5], [0.0, 2.124, -1.5], [-8.495, 8.496, -0.047], [-8.495, 4.248, -0.047], [-4.247, 8.496, -0.047], [-4.247, 4.248, -0.047], [0.0, 0.0, -0.047], [0.0, 4.248, -0.047], [-10.618, 8.496, 1.5], [-10.618, 4.248, 1.5], [-6.371, 8.496, 1.5], [-6.371, 4.248, 1.5], [-2.124, 8.496, 1.5], [-2.124, 4.248, 1.5], [-10.618, 6.372, 3.048], [-10.618, 2.124, 3.048], [-6.371, 6.372, 3.048], [-6.371, 2.124, 3.048], [-2.124, 6.372, 3.048], [-2.124, 2.124, 3.048], [-8.495, 6.372, 4.501], [-8.495, 2.124, 4.501], [-4.247, 6.372, 4.501], [-4.247, 2.124, 4.501], [0.0, 6.372, 4.501], [0.0, 2.124, 4.501], [-8.495, 8.496, 5.954], [-8.495, 4.248, 5.954], [-4.247, 8.496, 5.954], [-4.247, 4.248, 5.954], [0.0, 0.0, 5.954], [0.0, 4.248, 5.954], [-10.618, 8.496, 7.501], [-10.618, 4.248, 7.501], [-6.371, 8.496, 7.501], [-6.371, 4.248, 7.501], [-2.124, 8.496, 7.501], [-2.124, 4.248, 7.501], [-10.571, 6.38, 9.058], [-10.643, 2.125, 9.062], [-6.342, 6.332, 9.029], [-6.352, 2.166, 9.128], [-2.157, 6.4, 8.999], [-2.154, 2.1, 9.061], [-4.228, 6.25, 10.435], [-0.015, 6.388, 10.409], [-8.437, 6.382, 10.495], [-4.211, 2.196, 10.597], [-12.743, 1.965, 10.587], [-8.68, 2.263, 10.785], [-0.763, 4.243, 11.635], [-4.787, 8.428, 11.664], [-7.633, 8.446, 11.853], [-3.625, 4.281, 12.113], [-0.194, 8.159, 12.245], [-8.63, 4.6, 12.357], [-10.664, 1.874, 12.644], [-9.811, 7.773, 13.678], [-5.775, 5.383, 13.743], [-7.011, 2.224, 13.739], [-11.936, 4.842, 13.814], [-3.287, 7.733, 13.815], [-1.579, 2.254, 13.959], [-5.003, 3.183, 14.377], [-9.786, 5.508, 14.486], [-1.134, 8.48, 14.545], [-3.472, 5.471, 14.571], [-7.715, 0.038, 14.542], [-11.982, 2.649, 14.672], [-7.626, 4.246, 14.888], [-11.937, 6.869, 15.17], [-9.882, 1.268, 15.157], [-3.429, 1.294, 15.267], [-5.449, 7.233, 15.254], [-1.148, 4.189, 15.398], [-5.677, 0.968, 15.445], [-1.37, 6.363, 15.525], [-9.67, 3.428, 15.663], [-7.609, 6.416, 15.612], [-11.93, 0.564, 15.756], [-3.295, 3.507, 15.802], [-9.622, 7.544, 16.081], [-7.64, 2.08, 16.089], [-5.43, 4.882, 16.131], [-11.545, 4.646, 16.189], [-3.154, 7.585, 16.18], [-1.075, 1.874, 16.263], [-5.043, 2.535, 16.957], [-9.089, 5.239, 16.945], [-7.095, 8.238, 16.932], [-0.744, 7.997, 17.031], [-2.791, 5.314, 17.048], [-11.225, 2.331, 17.045], [-11.058, 6.413, 17.422], [-9.063, 0.836, 17.372], [-6.95, 3.79, 17.356], [-4.698, 6.547, 17.416], [-2.591, 0.8, 17.489], [-0.358, 3.57, 17.502], [-6.887, 5.965, 17.959], [-0.484, 5.767, 18.012], [-9.023, 3.019, 18.046], [-4.807, 0.258, 17.928], [-2.643, 3.033, 18.023], [-11.18, 0.094, 18.036], [-4.758, 4.511, 18.652], [-11.142, 4.356, 18.725], [-6.913, 1.677, 18.595], [-2.675, 7.278, 18.786], [-0.558, 1.526, 18.802], [-9.043, 7.245, 18.619], [-8.992, 5.081, 19.255], [-2.542, 5.074, 19.275], [-11.087, 2.156, 19.304], [-6.915, 8.001, 19.209], [-4.767, 2.324, 19.22], [-0.427, 7.817, 19.26], [-7.045, 3.894, 19.647], [-0.692, 3.81, 19.732], [-9.134, 0.972, 19.668], [-5.026, 6.764, 19.658], [-2.915, 1.065, 19.702], [-11.275, 6.588, 19.717], [-7.478, 6.219, 20.486], [-0.996, 6.13, 20.573], [-9.558, 3.299, 20.511], [-5.381, 0.587, 20.489], [-3.219, 3.378, 20.537], [-11.657, 0.389, 20.572], [-5.538, 5.009, 20.935], [-11.87, 4.865, 21.012], [-7.619, 2.122, 20.931], [-3.512, 7.827, 20.987], [-1.377, 2.122, 21.016], [-9.726, 7.678, 20.925], [-9.717, 5.506, 21.592], [-3.333, 5.628, 21.497], [-11.894, 2.661, 21.522], [-7.615, 8.448, 21.517], [-5.476, 2.816, 21.517], [-1.278, 8.416, 21.482], [-7.55, 4.197, 22.129], [-1.229, 4.203, 22.222], [-9.785, 1.229, 22.142], [-5.48, 7.084, 22.203], [-3.428, 1.351, 22.21], [-11.855, 6.921, 22.322]]}}, {"contact_face": "(001)", "contact_strains_percent": [4.9, -5.8], "area_angstrom2": 108.3, "formula": "As29In54Ni102P31Si48", "electron_barrier_eV": 0.11, "hole_barrier_eV": 0.64, "interface_energy_J_per_m2": 1.44, "k_mesh": [4, 2, 1], "largest_force_eV_per_angstrom": 0.103, "relaxation_settled": true, "thickest_mixed_layer_angstrom": 0.0, "contact_atoms": 150, "contact_atoms_over_3.6_angstrom_from_the_semiconductors": 104, "structure_from_the_learned_potential": {"lattice_angstrom": [[4.247, 8.496, 0.0], [-8.495, 8.496, 0.0], [-3.827, -2.346, 42.8]], "species": ["Si", "Si", "Si", "Si", "Si", "Si", "Ni", "Ni", "Ni", "Ni", "Ni", "Ni", "Ni", "Ni", "Ni", "Ni", "Ni", "Ni", "Si", "Si", "Si", "Si", "Si", "Si", "Ni", "Ni", "Ni", "Ni", "Ni", "Ni", "Ni", "Ni", "Ni", "Ni", "Ni", "Ni", "P", "P", "P", "P", "P", "P", "In", "In", "In", "In", "In", "In", "As", "As", "As", "As", "As", "As", "In", "In", "In", "In", "In", "In", "P", "P", "P", "P", "P", "P", "In", "In", "In", "In", "In", "In", "As", "As", "As", "As", "As", "As", "In", "In", "In", "In", "In", "In", "P", "P", "P", "P", "P", "P", "In", "In", "In", "In", "In", "In", "As", "As", "As", "As", "As", "As", "In", "In", "In", "In", "In", "In", "P", "P", "P", "P", "P", "P", "In", "In", "In", "In", "In", "In", "As", "As", "As", "As", "As", "As", "In", "In", "In", "In", "In", "In", "P", "P", "P", "P", "P", "P", "In", "In", "In", "In", "In", "In", "P", "As", "As", "As", "As", "As", "Ni", "Ni", "Ni", "Ni", "Ni", "Ni", "Si", "Si", "Si", "Si", "Si", "Si", "Ni", "Ni", "Ni", "Ni", "Ni", "Ni", "Ni", "Ni", "Ni", "Ni", "Ni", "Ni", "Si", "Si", "Si", "Si", "Si", "Si", "Ni", "Ni", "Ni", "Ni", "Ni", "Ni", "Ni", "Ni", "Ni", "Ni", "Ni", "Ni", "Si", "Si", "Si", "Si", "Si", "Si", "Ni", "Ni", "Ni", "Ni", "Ni", "Ni", "Ni", "Ni", "Ni", "Ni", "Ni", "Ni", "Si", "Si", "Si", "Si", "Si", "Si", "Ni", "Ni", "Ni", "Ni", "Ni", "Ni", "Ni", "Ni", "Ni", "Ni", "Ni", "Ni", "Si", "Si", "Si", "Si", "Si", "Si", "Ni", "Ni", "Ni", "Ni", "Ni", "Ni", "Ni", "Ni", "Ni", "Ni", "Ni", "Ni", "Si", "Si", "Si", "Si", "Si", "Si", "Ni", "Ni", "Ni", "Ni", "Ni", "Ni", "Ni", "Ni", "Ni", "Ni", "Ni", "Ni"], "cartesian_positions_angstrom": [[1.028, 8.594, -17.171], [-4.582, 5.846, -17.152], [-3.874, 15.715, -17.126], [-2.477, 10.049, -17.11], [-6.003, 11.458, -17.066], [-1.046, 4.342, -17.039], [-2.264, 2.304, -16.908], [-5.018, 13.703, -16.787], [-1.423, 12.296, -16.792], [-7.173, 9.452, -16.766], [-3.598, 8.008, -16.74], [0.0, 6.579, -16.639], [-3.098, 4.576, -16.021], [2.639, 7.401, -15.981], [-0.921, 8.795, -15.958], [-2.256, 14.558, -15.933], [-4.403, 10.256, -15.9], [0.587, 3.227, -15.794], [-3.366, 12.555, -15.571], [-0.67, 1.173, -15.624], [-5.558, 8.278, -15.504], [-2.02, 6.822, -15.456], [0.122, 11.05, -15.501], [1.572, 5.384, -15.367], [1.367, 9.226, -14.879], [-5.519, 12.17, -14.828], [-7.789, 7.952, -14.834], [-2.108, 10.83, -14.836], [-0.77, 5.067, -14.736], [-4.236, 6.61, -14.6], [-1.791, 2.932, -14.61], [-2.954, 8.686, -14.41], [-0.888, 12.924, -14.421], [-6.566, 10.068, -14.377], [-4.419, 14.297, -14.371], [0.495, 7.079, -14.126], [-2.897, 4.876, -13.892], [-0.76, 9.284, -13.829], [2.669, 7.485, -13.807], [-2.251, 14.664, -13.754], [-4.394, 10.435, -13.689], [0.175, 2.819, -13.63], [-4.481, 12.782, -12.273], [-8.229, 8.884, -12.304], [-4.113, 8.147, -12.195], [-0.016, 5.005, -12.128], [-0.219, 12.527, -11.913], [0.107, 8.043, -11.685], [-6.246, 8.469, -10.598], [2.037, 4.328, -10.532], [-2.156, 4.271, -10.551], [-2.395, 12.685, -10.511], [2.37, 8.59, -10.508], [-2.144, 8.411, -10.4], [-2.14, 10.59, -8.928], [-2.139, 14.864, -8.976], [-6.366, 10.629, -9.003], [2.167, 6.429, -8.956], [2.136, 10.67, -8.947], [-2.145, 6.298, -8.891], [0.0, 10.62, -7.501], [-4.247, 6.372, -7.501], [-4.247, 10.62, -7.501], [-4.247, 14.868, -7.501], [0.0, 2.124, -7.501], [0.0, 6.372, -7.501], [0.0, 12.744, -6.048], [-4.247, 8.496, -6.048], [-4.247, 12.744, -6.048], [0.0, 0.0, -6.048], [0.0, 4.248, -6.048], [0.0, 8.496, -6.048], [-2.124, 12.744, -4.501], [-6.371, 8.496, -4.501], [-6.371, 12.744, -4.501], [2.124, 8.496, -4.501], [-2.124, 4.248, -4.501], [-2.124, 8.496, -4.501], [-2.124, 10.62, -2.952], [-2.124, 14.868, -2.952], [-6.371, 10.62, -2.952], [2.124, 6.372, -2.952], [2.124, 10.62, -2.952], [-2.124, 6.372, -2.952], [0.0, 10.62, -1.5], [-4.247, 6.372, -1.5], [-4.247, 10.62, -1.5], [-4.247, 14.868, -1.5], [0.0, 2.124, -1.5], [0.0, 6.372, -1.5], [0.0, 12.744, -0.047], [-4.247, 8.496, -0.047], [-4.247, 12.744, -0.047], [0.0, 0.0, -0.047], [0.0, 4.248, -0.047], [0.0, 8.496, -0.047], [-2.124, 12.744, 1.5], [-6.371, 8.496, 1.5], [-6.371, 12.744, 1.5], [2.124, 8.496, 1.5], [-2.124, 4.248, 1.5], [-2.124, 8.496, 1.5], [-2.124, 10.62, 3.048], [-2.124, 14.868, 3.048], [-6.371, 10.62, 3.048], [2.124, 6.372, 3.048], [2.124, 10.62, 3.048], [-2.124, 6.372, 3.048], [0.0, 10.62, 4.501], [-4.247, 6.372, 4.501], [-4.247, 10.62, 4.501], [-4.247, 14.868, 4.501], [0.0, 2.124, 4.501], [0.0, 6.372, 4.501], [0.0, 12.744, 5.954], [-4.247, 8.496, 5.954], [-4.247, 12.744, 5.954], [0.0, 0.0, 5.954], [0.0, 4.248, 5.954], [0.0, 8.496, 5.954], [-2.124, 12.744, 7.501], [-6.371, 8.496, 7.501], [-6.371, 12.744, 7.501], [2.124, 8.496, 7.501], [-2.124, 4.248, 7.501], [-2.124, 8.496, 7.501], [-2.128, 10.598, 9.096], [-2.09, 14.867, 9.031], [-6.45, 10.61, 9.005], [2.126, 6.392, 9.059], [2.087, 10.6, 9.044], [-2.056, 6.401, 9.047], [-4.351, 10.613, 10.43], [-4.21, 14.948, 10.468], [-0.045, 1.969, 10.484], [-4.189, 6.403, 10.469], [0.036, 10.504, 10.579], [0.027, 6.509, 10.599], [-0.021, 4.226, 11.707], [-4.174, 4.254, 11.845], [-4.471, 12.799, 11.852], [-4.734, 8.48, 11.946], [4.146, 8.361, 12.242], [0.54, 8.535, 12.344], [-2.734, 10.181, 13.25], [-2.167, 12.52, 13.248], [-6.692, 10.598, 13.272], [-2.005, 3.304, 13.356], [2.133, 5.435, 13.478], [-2.29, 7.001, 13.947], [-6.251, 8.388, 13.971], [2.297, 7.688, 14.223], [0.344, 3.765, 14.256], [-3.455, 4.895, 14.438], [-1.277, 9.067, 14.474], [-4.709, 10.526, 14.519], [-5.002, 6.622, 14.956], [-4.015, 16.42, 15.084], [0.913, 9.291, 15.161], [-1.258, 5.044, 15.276], [-6.093, 12.207, 15.326], [-2.556, 10.867, 15.407], [-3.69, 8.514, 15.466], [-1.57, 12.947, 15.445], [-0.21, 7.147, 15.489], [-5.13, 14.317, 15.501], [-7.249, 10.088, 15.53], [-2.345, 2.882, 15.571], [2.94, 9.21, 16.238], [-2.853, 6.41, 16.341], [-0.548, 10.642, 16.353], [0.753, 4.998, 16.408], [-6.327, 7.868, 16.374], [-4.123, 12.146, 16.42], [1.82, 7.06, 16.643], [-3.103, 14.17, 16.655], [-0.306, 2.782, 16.681], [-5.222, 9.868, 16.694], [-3.855, 4.202, 16.694], [-1.719, 8.418, 16.742], [-5.185, 5.928, 17.408], [-4.46, 15.82, 17.422], [0.497, 8.714, 17.482], [-1.673, 4.492, 17.486], [-3.056, 10.138, 17.512], [-6.602, 11.572, 17.514], [-5.511, 13.688, 17.921], [-7.654, 9.446, 17.917], [1.569, 10.836, 17.93], [-0.56, 6.597, 17.943], [-1.933, 12.259, 17.887], [-4.112, 8.028, 17.934], [2.904, 9.126, 18.645], [0.783, 4.885, 18.728], [-2.775, 6.302, 18.68], [-0.619, 10.545, 18.713], [-6.32, 7.707, 18.683], [-4.164, 11.97, 18.734], [1.826, 7.113, 18.993], [-0.35, 2.865, 19.004], [-3.879, 4.278, 19.008], [-1.733, 8.523, 19.024], [-3.154, 14.172, 18.992], [-5.295, 9.947, 19.002], [-4.056, 16.377, 19.867], [-6.155, 12.129, 19.9], [-1.219, 5.052, 19.89], [0.943, 9.301, 19.893], [-4.766, 6.459, 19.867], [-2.603, 10.714, 19.89], [-5.132, 14.354, 20.195], [-7.282, 10.112, 20.18], [-2.318, 3.035, 20.208], [-0.168, 7.276, 20.181], [-1.603, 12.936, 20.202], [-3.738, 8.692, 20.175], [-0.971, 1.308, 20.968], [1.168, 5.557, 20.958], [-2.388, 6.974, 20.952], [-0.26, 11.219, 20.975], [-5.938, 8.389, 20.948], [-3.787, 12.636, 20.962], [2.223, 7.679, 21.442], [0.092, 3.434, 21.426], [-3.452, 4.844, 21.445], [-1.296, 9.092, 21.42], [-2.746, 14.759, 21.438], [-4.851, 10.51, 21.422], [-4.081, 16.492, 22.203], [-6.196, 12.235, 22.205], [-1.245, 5.156, 22.205], [0.884, 9.399, 22.223], [-4.796, 6.575, 22.191], [-2.635, 10.824, 22.192], [-5.086, 14.268, 22.521], [-7.219, 10.018, 22.509], [-2.281, 2.925, 22.54], [-0.114, 7.178, 22.495], [-1.549, 12.846, 22.538], [-3.686, 8.593, 22.487], [2.862, 9.239, 23.409], [0.754, 4.989, 23.368], [-2.808, 6.401, 23.356], [-0.658, 10.644, 23.411], [-6.346, 7.821, 23.379], [-4.202, 12.075, 23.352], [1.85, 7.02, 23.716], [-0.27, 2.762, 23.699], [-3.827, 4.161, 23.776], [-1.684, 8.425, 23.631], [-3.111, 14.084, 23.732], [-5.238, 9.843, 23.685], [-4.444, 15.827, 24.501], [-6.56, 11.576, 24.48], [-1.631, 4.47, 24.45], [0.49, 8.734, 24.535], [-5.158, 5.894, 24.468], [-3.042, 10.154, 24.418], [-5.505, 13.716, 24.94], [-7.629, 9.458, 24.952], [1.566, 10.849, 25.002], [-0.565, 6.588, 24.881], [-1.914, 12.269, 24.986], [-4.131, 8.03, 24.911]]}, "structure_relaxed_in_r2scan": {"lattice_angstrom": [[4.247, 8.496, 0.0], [-8.495, 8.496, 0.0], [-3.879, -2.363, 42.833]], "species": ["Si", "Si", "Si", "Si", "Si", "Si", "Ni", "Ni", "Ni", "Ni", "Ni", "Ni", "Ni", "Ni", "Ni", "Ni", "Ni", "Ni", "Si", "Si", "Si", "Si", "Si", "Si", "Ni", "Ni", "Ni", "Ni", "Ni", "Ni", "Ni", "Ni", "Ni", "Ni", "Ni", "Ni", "P", "P", "P", "P", "P", "P", "In", "In", "In", "In", "In", "In", "As", "As", "As", "As", "As", "As", "In", "In", "In", "In", "In", "In", "P", "P", "P", "P", "P", "P", "In", "In", "In", "In", "In", "In", "As", "As", "As", "As", "As", "As", "In", "In", "In", "In", "In", "In", "P", "P", "P", "P", "P", "P", "In", "In", "In", "In", "In", "In", "As", "As", "As", "As", "As", "As", "In", "In", "In", "In", "In", "In", "P", "P", "P", "P", "P", "P", "In", "In", "In", "In", "In", "In", "As", "As", "As", "As", "As", "As", "In", "In", "In", "In", "In", "In", "P", "P", "P", "P", "P", "P", "In", "In", "In", "In", "In", "In", "P", "As", "As", "As", "As", "As", "Ni", "Ni", "Ni", "Ni", "Ni", "Ni", "Si", "Si", "Si", "Si", "Si", "Si", "Ni", "Ni", "Ni", "Ni", "Ni", "Ni", "Ni", "Ni", "Ni", "Ni", "Ni", "Ni", "Si", "Si", "Si", "Si", "Si", "Si", "Ni", "Ni", "Ni", "Ni", "Ni", "Ni", "Ni", "Ni", "Ni", "Ni", "Ni", "Ni", "Si", "Si", "Si", "Si", "Si", "Si", "Ni", "Ni", "Ni", "Ni", "Ni", "Ni", "Ni", "Ni", "Ni", "Ni", "Ni", "Ni", "Si", "Si", "Si", "Si", "Si", "Si", "Ni", "Ni", "Ni", "Ni", "Ni", "Ni", "Ni", "Ni", "Ni", "Ni", "Ni", "Ni", "Si", "Si", "Si", "Si", "Si", "Si", "Ni", "Ni", "Ni", "Ni", "Ni", "Ni", "Ni", "Ni", "Ni", "Ni", "Ni", "Ni", "Si", "Si", "Si", "Si", "Si", "Si", "Ni", "Ni", "Ni", "Ni", "Ni", "Ni", "Ni", "Ni", "Ni", "Ni", "Ni", "Ni"], "cartesian_positions_angstrom": [[1.04, 8.595, -17.208], [-4.552, 5.836, -17.199], [-3.839, 15.716, -17.171], [-2.462, 10.024, -17.165], [-5.953, 11.464, -17.119], [-1.015, 4.341, -17.077], [-2.21, 2.32, -16.874], [-4.973, 13.718, -16.771], [-1.377, 12.314, -16.798], [-7.128, 9.473, -16.755], [-3.552, 8.005, -16.695], [0.069, 6.594, -16.615], [-3.09, 4.587, -16.032], [2.659, 7.424, -16.027], [-0.949, 8.781, -15.982], [-2.235, 14.572, -15.969], [-4.386, 10.261, -15.923], [0.627, 3.241, -15.854], [-3.323, 12.568, -15.548], [-0.624, 1.205, -15.559], [-5.545, 8.287, -15.458], [-1.988, 6.796, -15.404], [0.134, 11.047, -15.498], [1.611, 5.419, -15.326], [1.353, 9.174, -14.913], [-5.514, 12.152, -14.846], [-7.811, 7.926, -14.859], [-2.099, 10.794, -14.882], [-0.734, 4.989, -14.762], [-4.256, 6.614, -14.545], [-1.884, 2.899, -14.539], [-2.94, 8.672, -14.359], [-0.922, 12.914, -14.426], [-6.615, 10.043, -14.345], [-4.424, 14.271, -14.35], [0.325, 7.085, -14.077], [-2.899, 4.904, -13.885], [-0.71, 9.296, -13.825], [2.555, 7.371, -13.84], [-2.253, 14.678, -13.757], [-4.436, 10.401, -13.692], [0.15, 2.899, -13.678], [-4.433, 12.72, -12.285], [-8.223, 8.849, -12.382], [-4.162, 8.111, -12.194], [-0.051, 5.063, -12.131], [-0.232, 12.413, -11.965], [0.101, 8.124, -11.644], [-6.276, 8.46, -10.589], [2.034, 4.328, -10.571], [-2.182, 4.266, -10.58], [-2.374, 12.667, -10.508], [2.407, 8.597, -10.532], [-2.177, 8.417, -10.403], [-2.144, 10.584, -8.918], [-2.134, 14.85, -8.976], [-6.369, 10.637, -9.013], [2.17, 6.421, -8.976], [2.142, 10.68, -8.957], [-2.149, 6.287, -8.902], [0.0, 10.62, -7.501], [-4.247, 6.372, -7.501], [-4.247, 10.62, -7.501], [-4.247, 14.868, -7.501], [0.0, 2.124, -7.501], [0.0, 6.372, -7.501], [0.0, 12.744, -6.048], [-4.247, 8.496, -6.048], [-4.247, 12.744, -6.048], [0.0, 0.0, -6.048], [0.0, 4.248, -6.048], [0.0, 8.496, -6.048], [-2.124, 12.744, -4.501], [-6.371, 8.496, -4.501], [-6.371, 12.744, -4.501], [2.124, 8.496, -4.501], [-2.124, 4.248, -4.501], [-2.124, 8.496, -4.501], [-2.124, 10.62, -2.952], [-2.124, 14.868, -2.952], [-6.371, 10.62, -2.952], [2.124, 6.372, -2.952], [2.124, 10.62, -2.952], [-2.124, 6.372, -2.952], [0.0, 10.62, -1.5], [-4.247, 6.372, -1.5], [-4.247, 10.62, -1.5], [-4.247, 14.868, -1.5], [0.0, 2.124, -1.5], [0.0, 6.372, -1.5], [0.0, 12.744, -0.047], [-4.247, 8.496, -0.047], [-4.247, 12.744, -0.047], [0.0, 0.0, -0.047], [0.0, 4.248, -0.047], [0.0, 8.496, -0.047], [-2.124, 12.744, 1.5], [-6.371, 8.496, 1.5], [-6.371, 12.744, 1.5], [2.124, 8.496, 1.5], [-2.124, 4.248, 1.5], [-2.124, 8.496, 1.5], [-2.124, 10.62, 3.048], [-2.124, 14.868, 3.048], [-6.371, 10.62, 3.048], [2.124, 6.372, 3.048], [2.124, 10.62, 3.048], [-2.124, 6.372, 3.048], [0.0, 10.62, 4.501], [-4.247, 6.372, 4.501], [-4.247, 10.62, 4.501], [-4.247, 14.868, 4.501], [0.0, 2.124, 4.501], [0.0, 6.372, 4.501], [0.0, 12.744, 5.954], [-4.247, 8.496, 5.954], [-4.247, 12.744, 5.954], [0.0, 0.0, 5.954], [0.0, 4.248, 5.954], [0.0, 8.496, 5.954], [-2.124, 12.744, 7.501], [-6.371, 8.496, 7.501], [-6.371, 12.744, 7.501], [2.124, 8.496, 7.501], [-2.124, 4.248, 7.501], [-2.124, 8.496, 7.501], [-2.124, 10.598, 9.098], [-2.097, 14.865, 9.036], [-6.461, 10.611, 9.005], [2.115, 6.39, 9.063], [2.085, 10.6, 9.053], [-2.068, 6.398, 9.054], [-4.352, 10.625, 10.414], [-4.224, 14.928, 10.472], [-0.049, 1.973, 10.499], [-4.205, 6.401, 10.478], [0.031, 10.514, 10.595], [0.016, 6.504, 10.615], [-0.025, 4.221, 11.727], [-4.188, 4.26, 11.879], [-4.506, 12.782, 11.858], [-4.715, 8.503, 11.931], [4.188, 8.343, 12.245], [0.531, 8.535, 12.356], [-2.747, 10.149, 13.261], [-2.207, 12.514, 13.25], [-6.642, 10.607, 13.238], [-2.021, 3.26, 13.338], [2.106, 5.448, 13.494], [-2.236, 6.995, 13.919], [-6.265, 8.368, 13.924], [2.305, 7.691, 14.224], [0.318, 3.72, 14.27], [-3.443, 4.884, 14.466], [-1.268, 9.081, 14.534], [-4.697, 10.484, 14.548], [-4.951, 6.635, 14.925], [-4.014, 16.462, 15.08], [0.944, 9.324, 15.14], [-1.22, 5.07, 15.246], [-6.068, 12.216, 15.292], [-2.527, 10.911, 15.388], [-3.653, 8.523, 15.486], [-1.554, 12.964, 15.443], [-0.168, 7.172, 15.481], [-5.121, 14.337, 15.507], [-7.209, 10.091, 15.512], [-2.333, 2.882, 15.579], [2.948, 9.226, 16.253], [-2.844, 6.404, 16.317], [-0.532, 10.662, 16.366], [0.789, 5.027, 16.394], [-6.284, 7.864, 16.317], [-4.106, 12.169, 16.406], [1.848, 7.047, 16.672], [-3.083, 14.16, 16.693], [-0.271, 2.78, 16.663], [-5.216, 9.835, 16.726], [-3.83, 4.197, 16.709], [-1.71, 8.374, 16.77], [-5.145, 5.942, 17.363], [-4.42, 15.842, 17.383], [0.534, 8.729, 17.434], [-1.614, 4.505, 17.452], [-3.019, 10.149, 17.464], [-6.555, 11.59, 17.47], [-5.48, 13.714, 17.969], [-7.605, 9.464, 17.945], [1.591, 10.857, 17.961], [-0.52, 6.625, 17.986], [-1.911, 12.281, 17.918], [-4.065, 8.037, 17.975], [2.912, 9.108, 18.614], [0.776, 4.855, 18.688], [-2.773, 6.272, 18.644], [-0.634, 10.522, 18.687], [-6.317, 7.675, 18.623], [-4.18, 11.944, 18.694], [1.844, 7.117, 19.02], [-0.34, 2.857, 19.008], [-3.856, 4.269, 19.031], [-1.719, 8.527, 19.047], [-3.132, 14.166, 19.024], [-5.279, 9.938, 19.022], [-4.054, 16.373, 19.841], [-6.171, 12.132, 19.882], [-1.222, 5.061, 19.867], [0.931, 9.303, 19.864], [-4.776, 6.448, 19.84], [-2.627, 10.718, 19.868], [-5.122, 14.382, 20.246], [-7.272, 10.136, 20.218], [-2.3, 3.064, 20.254], [-0.165, 7.306, 20.232], [-1.595, 12.951, 20.247], [-3.732, 8.716, 20.228], [-0.998, 1.283, 20.918], [1.132, 5.541, 20.923], [-2.431, 6.949, 20.912], [-0.282, 11.192, 20.943], [-5.976, 8.358, 20.897], [-3.825, 12.614, 20.93], [2.192, 7.662, 21.489], [0.054, 3.41, 21.471], [-3.496, 4.816, 21.505], [-1.343, 9.072, 21.479], [-2.776, 14.729, 21.501], [-4.898, 10.485, 21.467], [-4.071, 16.506, 22.169], [-6.197, 12.257, 22.173], [-1.243, 5.18, 22.164], [0.884, 9.422, 22.195], [-4.787, 6.597, 22.152], [-2.646, 10.839, 22.162], [-5.118, 14.265, 22.565], [-7.243, 10.017, 22.543], [-2.294, 2.927, 22.571], [-0.14, 7.179, 22.54], [-1.58, 12.831, 22.573], [-3.71, 8.595, 22.536], [2.875, 9.231, 23.391], [0.759, 4.988, 23.363], [-2.792, 6.404, 23.351], [-0.666, 10.636, 23.41], [-6.321, 7.82, 23.364], [-4.196, 12.071, 23.345], [1.835, 6.998, 23.769], [-0.286, 2.731, 23.756], [-3.842, 4.122, 23.832], [-1.7, 8.403, 23.699], [-3.127, 14.051, 23.799], [-5.257, 9.822, 23.734], [-4.405, 15.843, 24.466], [-6.534, 11.6, 24.453], [-1.596, 4.492, 24.416], [0.522, 8.752, 24.501], [-5.121, 5.906, 24.422], [-3.021, 10.168, 24.415], [-5.478, 13.744, 25.01], [-7.6, 9.478, 25.005], [1.581, 10.873, 25.043], [-0.555, 6.612, 24.948], [-1.895, 12.29, 25.06], [-4.128, 8.035, 24.97]]}}], "notes_on_the_results": {"notes": ["in cells 1, 3 and 4 the two interfaces together are rich in the semiconductor's anions, as the search could choose among a face's endings and add atoms; a real contact with fewer to draw on could have another barrier", "at electron barriers under 0.10 eV the Fermi level is inside r²SCAN's own conduction band, whose electrons may hold the barrier up", "the search could add or remove atoms at the chemical potentials given, as if from a reservoir, and the interface energy includes what that gained; had the two crystals been their only source, with pure elements left over or the alloy's proportions shifted, the same cells would give 1.70 J/m², or less if those elements reacted in turn", "along (001) this ordered alloy is a stack of pure planes, and the search tried only three of each face's four endings, so which parent compound's layer meets the contact, and a surplus of up to a plane, may come from that limit or from only a slight preference"]}, "run_times": ["structure search with the learned potential PET-MAD, 4 runs (234 to 280 atoms): 1,848 to 2,263 s each on 16 vCPUs (AMD EPYC).", "r²SCAN relaxation in our DFT code, 4 runs (234 to 280 atoms): 276 to 879 s each on 60 vCPUs (AMD EPYC, Intel Xeon).", "r²SCAN single point in our DFT code (273 atoms): 1,143 s on 60 vCPUs (AMD EPYC).", "r²SCAN single point in our DFT code, 3 runs (234 to 280 atoms): 255 to 466 s each on 60 vCPUs (AMD EPYC, Intel Xeon)."]}